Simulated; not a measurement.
{"material": "Be on AlGaSb₂(110)", "family": "semiconductors under one contact", "design": {"semiconductor": "AlGaSb2", "face": "(110)", "contact": "Be"}, "name": "Be on AlGaSb₂(110)", "semiconductor": "AlGaSb2", "semiconductor_face": "(110)", "contact": "Be", "contact_structure": "hcp", "contact_space_group": "P6_3/mmc", "spin": "none, so any magnetic order is left out", "terminating_element": null, "segregated_element": null, "method": "Periodic cells of alternating semiconductor and contact, each with two interfaces and its own orientation of the contact, which takes the strain. The learned potential PET-MAD chose each cell's endings and arrangement. Our DFT code then relaxed all but the semiconductor's middle in r²SCAN (PAW, 480 eV). A barrier joins r²SCAN's Fermi level to the bulk's HSE06 band edges through the electrostatic potential in that middle, with spin–orbit coupling in the valence edge. It and the interface energy are means of the cell's two interfaces. The interface energy is against the bulk semiconductor and the strained contact, whose strain energy is the learned potential's, at the chemical potentials given, which are in the middle of any range that is left free, and against the pure element for any added atoms. That with no reservoir has each cell at the potentials that favour it least, of those that the two crystals allow with the difference between the two mixed elements held as given. A relaxation has settled once its forces are under 0.12 eV/Å and the next step promises under 0.03 eV, or once they are under 0.35 eV/Å and two steps have gained under 0.03 eV.", "check_against_measurements": {"summary": "The calculated electron barriers were compared with 84 published values, for cleanly laid metals and a few silicides on 16 semiconductors, and their difference between two semiconductors under one contact was 0.42 eV off (root mean square), or 0.38 eV without two partly finished cases. Diamond, SiC, GaN and ZnO were then set aside, as their barriers had been 0.6 to 1.2 eV off in separate checks of changing the contact, and on the other eleven it was 0.30 eV off, against 0.58 eV for predicting none, with barriers that were 0.16 eV too low on average, and nearly 0.4 eV on ZnS, ZnTe and CdTe. The difference between two contacts on one III–V crystal was worse than predicting none, and so was that between two nitrides or other such compounds on Si or Ge. On Ge, counting a later comparison, six of the seven contacts that were calculated under 0.35 eV measure 0.49 to 0.60. The ordered alloys, InAs, GaSb, AlSb, AlP, BP, BAs, BeTe, CdSe, the polar faces of CdS, compound contacts on any of these but Si and Ge, hole barriers, interface energies and the effect of changing the face are unchecked.", "properties": {"electron barrier": {"bar": "missed, with an error in a change of 0.42 eV, against a bar of 0.40 and 1.50 for predicting no change, once two partly finished cases are counted", "least_change_taken_as_resolved": "0.45 eV"}}, "failed": {"a barrier's change between two contacts on one III–V crystal": "an error in a change of 0.22 eV, against a bar of 0.40 and 0.17 for predicting no change", "a barrier's change between two nitrides or other such compounds on Si or Ge": "an error in a change of 0.36 eV, against a bar of 0.40 and 0.26 for predicting no change"}}, "notes": ["every interface is clean and at 0 K; the search lets the outer 3 to 4 Å of each crystal mix, which for a reactive metal can take up most or all of the contact, as that may be only 11 Å thick", "the search is short and can miss the lowest arrangement, and the barriers have no image lowering or band bending", "the k-mesh is shifted to leave out the zone's centre, so states at a band's very edge aren't sampled; a negative barrier means that the Fermi level lies in the band, and its size is rough", "VASP supplied the band edges' small steps from the k-mesh to the true extrema, and the spin–orbit shift", "the two mixed elements' chemical potentials differ as the energies of formation of AlSb and GaSb do, or as nearly as the contact allows", "AlGaSb₂ is an ordered crystal, which stands for the alloy with equal parts", "a parent compound's calculated gap is 0.2 to 0.4 eV too narrow, so this crystal's is probably narrower than the real alloy's"], "caution": "Some of these results are doubtful; see the notes after them.", "electron_barrier_eV": 0.23, "hole_barrier_eV": 0.62, "hse06_band_gap_eV": 0.85, "interface_energy_J_per_m2": 1.66, "interface_energy_with_no_reservoir_J_per_m2": 1.66, "values_are": "means over the cells", "cells_without_a_result": 0, "barrier_standard_error_eV": 0.07, "barrier_standard_error_is": "from these cells' scatter", "chemical_potentials_against_the_elements_eV": {"Al": -0.3, "Ga": -0.23, "Sb": -0.23, "Be": 0.0}, "cells": [{"contact_face": "(0001)", "contact_strains_percent": [5.1, 1.4], "area_angstrom2": 80.4, "formula": "Al21Be136Ga18Sb39", "electron_barrier_eV": 0.14, "hole_barrier_eV": 0.71, "interface_energy_J_per_m2": 1.56, "k_mesh": [4, 2, 1], "largest_force_eV_per_angstrom": 0.069, "relaxation_settled": true, "thickest_mixed_layer_angstrom": 0.0, "contact_atoms": 136, "contact_atoms_over_3.6_angstrom_from_the_semiconductors": 102, "structure_from_the_learned_potential": {"lattice_angstrom": [[0.0, 6.152, 0.0], [-13.075, 0.0, 0.0], [6.41, -1.763, 42.978]], "species": ["Be", "Be", "Be", "Be", "Be", "Be", "Be", "Be", "Be", "Be", "Be", "Be", "Be", "Be", "Be", "Be", "Be", "Be", "Be", "Be", "Be", "Be", "Be", "Be", "Be", "Be", "Be", "Be", "Be", "Be", "Be", "Be", "Be", "Be", "Al", "Al", "Al", "Sb", "Sb", "Sb", "Sb", "Sb", "Ga", "Sb", "Ga", "Ga", "Sb", "Al", "Al", "Sb", "Al", "Sb", "Sb", "Sb", "Sb", "Ga", "Ga", "Ga", "Sb", "Al", "Sb", "Al", "Sb", "Al", "Ga", "Sb", "Ga", "Sb", "Ga", "Sb", "Sb", "Al", "Sb", "Al", "Sb", "Al", "Ga", "Sb", "Ga", "Sb", "Ga", "Sb", "Sb", "Al", "Sb", "Al", "Sb", "Al", "Ga", "Sb", "Ga", "Sb", "Ga", "Sb", "Sb", "Al", "Sb", "Al", "Sb", "Al", "Ga", "Ga", "Sb", "Ga", "Sb", "Sb", "Sb", "Sb", "Sb", "Al", "Al", "Al", "Be", "Be", "Be", "Be", "Be", "Be", "Be", "Be", "Be", "Be", "Be", "Be", "Be", "Be", "Be", "Be", "Be", "Be", "Be", "Be", "Be", "Be", "Be", "Be", "Be", "Be", "Be", "Be", "Be", "Be", "Be", "Be", "Be", "Be", "Be", "Be", "Be", "Be", "Be", "Be", "Be", "Be", "Be", "Be", "Be", "Be", "Be", "Be", "Be", "Be", "Be", "Be", "Be", "Be", "Be", "Be", "Be", "Be", "Be", "Be", "Be", "Be", "Be", "Be", "Be", "Be", "Be", "Be", "Be", "Be", "Be", "Be", "Be", "Be", "Be", "Be", "Be", "Be", "Be", "Be", "Be", "Be", "Be", "Be", "Be", "Be", "Be", "Be", "Be", "Be", "Be", "Be", "Be", "Be", "Be", "Be", "Be", "Be", "Be", "Be", "Be", "Be"], "cartesian_positions_angstrom": [[-6.102, 1.762, -18.177], [-10.724, 2.488, -18.172], [-2.268, 3.2, -18.169], [-8.415, 2.143, -18.161], [-1.488, 1.063, -18.154], [-6.874, 3.947, -18.147], [-3.788, 1.39, -18.134], [-7.648, 6.142, -18.121], [-13.034, 2.86, -18.121], [-0.713, 5.046, -18.114], [-12.253, 0.704, -18.114], [-9.178, 4.326, -18.107], [-5.323, 5.753, -18.108], [-3.034, 5.38, -18.103], [-4.57, 3.56, -18.103], [-9.933, 0.354, -18.097], [-11.477, 4.678, -18.09], [-7.135, 2.568, -16.458], [-11.786, 3.324, -16.39], [-1.746, 5.921, -16.368], [-9.48, 2.941, -16.375], [-2.519, 1.866, -16.361], [-4.884, 2.207, -16.36], [-6.364, 0.486, -16.349], [-1.011, 3.694, -16.353], [-0.25, 1.542, -16.344], [-7.851, 4.844, -16.336], [-3.282, 4.033, -16.338], [-5.609, 4.413, -16.324], [-8.661, 0.852, -16.313], [-10.984, 1.216, -16.304], [-12.511, 5.568, -16.288], [-10.174, 5.203, -16.271], [-4.067, 0.07, -16.236], [-6.514, 3.052, -14.259], [-2.2, 3.008, -14.248], [-10.854, 2.789, -14.2], [-12.991, 4.5, -14.088], [-4.355, 4.723, -14.082], [-8.81, 4.547, -14.052], [-6.551, 1.576, -12.026], [-2.165, 1.56, -12.016], [-0.019, 6.15, -11.956], [-10.903, 1.472, -11.934], [-8.706, 0.025, -11.928], [-4.364, 0.114, -11.896], [-4.36, 4.622, -9.808], [-2.179, 3.09, -9.814], [-6.538, 3.084, -9.816], [-0.009, 4.616, -9.79], [-10.898, 3.096, -9.804], [-8.707, 4.613, -9.786], [-2.185, 1.546, -7.642], [-6.532, 1.544, -7.64], [-10.895, 1.547, -7.636], [-4.359, 6.158, -7.615], [-0.002, 6.169, -7.611], [-8.716, 6.166, -7.61], [-8.716, 4.62, -5.448], [-10.896, 3.076, -5.448], [-4.358, 4.62, -5.448], [-6.537, 3.076, -5.448], [0.0, 4.62, -5.448], [-2.179, 3.076, -5.448], [-8.716, 0.0, -3.269], [-10.896, 1.532, -3.269], [-4.358, 0.0, -3.269], [-6.537, 1.532, -3.269], [0.0, 0.0, -3.269], [-2.179, 1.532, -3.269], [-8.716, 4.62, -1.09], [-10.896, 3.076, -1.09], [-4.358, 4.62, -1.09], [-6.537, 3.076, -1.09], [0.0, 4.62, -1.09], [-2.179, 3.076, -1.09], [-8.716, 0.0, 1.09], [-10.896, 1.532, 1.09], [-4.358, 0.0, 1.09], [-6.537, 1.532, 1.09], [0.0, 0.0, 1.09], [-2.179, 1.532, 1.09], [-8.716, 4.62, 3.269], [-10.896, 3.076, 3.269], [-4.358, 4.62, 3.269], [-6.537, 3.076, 3.269], [0.0, 4.62, 3.269], [-2.179, 3.076, 3.269], [-8.716, 0.0, 5.448], [-10.896, 1.532, 5.448], [-4.358, 0.0, 5.448], [-6.537, 1.532, 5.448], [0.0, 0.0, 5.448], [-2.179, 1.532, 5.448], [-4.344, 4.593, 7.607], [-6.544, 3.084, 7.608], [-8.731, 4.594, 7.624], [-2.172, 3.068, 7.624], [-13.073, 4.605, 7.638], [-10.896, 3.06, 7.631], [-4.338, 0.04, 9.715], [-0.016, 0.093, 9.73], [-6.548, 1.452, 9.73], [-8.723, 6.104, 9.807], [-10.878, 1.516, 9.836], [-2.185, 1.584, 9.853], [-4.458, 4.599, 11.842], [-8.597, 4.401, 11.929], [-13.065, 4.71, 11.933], [-6.424, 2.746, 12.007], [-10.924, 2.949, 12.076], [-2.191, 3.08, 12.085], [-12.768, 0.059, 14.072], [-5.81, 5.126, 14.093], [-8.159, 5.54, 14.104], [-6.606, 1.174, 14.109], [-3.506, 4.737, 14.138], [-11.976, 3.971, 14.15], [-1.277, 4.336, 14.155], [-5.113, 2.887, 14.154], [-9.754, 3.628, 14.157], [-2.009, 0.412, 14.148], [-0.505, 2.16, 14.154], [-4.297, 0.793, 14.154], [-10.448, 5.859, 14.162], [-11.234, 1.816, 14.176], [-8.951, 1.487, 14.171], [-7.412, 3.278, 14.18], [-2.778, 2.494, 14.261], [-6.886, 5.96, 15.907], [-6.123, 3.787, 15.92], [-10.741, 4.505, 15.925], [-4.581, 5.59, 15.924], [-2.272, 5.213, 15.932], [-0.751, 0.853, 15.929], [-3.828, 3.398, 15.935], [-9.204, 0.157, 15.93], [-8.439, 4.148, 15.935], [-13.047, 4.852, 15.938], [-11.516, 0.51, 15.941], [-12.285, 2.671, 15.946], [-7.656, 1.966, 15.947], [-5.372, 1.603, 15.953], [-9.98, 2.315, 15.962], [-1.501, 3.022, 15.972], [-3.036, 1.221, 15.974], [-10.46, 5.812, 17.719], [-9.69, 3.642, 17.72], [-8.922, 1.47, 17.727], [-12.77, 0.012, 17.722], [-12.001, 3.994, 17.716], [-11.231, 1.825, 17.745], [-2.001, 0.38, 17.728], [-1.233, 4.356, 17.724], [-0.462, 2.182, 17.73], [-4.314, 0.746, 17.726], [-3.545, 4.725, 17.718], [-2.773, 2.551, 17.745], [-6.618, 1.114, 17.732], [-5.849, 5.096, 17.708], [-5.08, 2.924, 17.723], [-8.154, 5.456, 17.718], [-7.384, 3.285, 17.717], [-10.739, 4.484, 19.498], [-9.968, 2.317, 19.51], [-9.201, 0.146, 19.5], [-13.047, 4.844, 19.502], [-12.276, 2.675, 19.508], [-11.508, 0.503, 19.504], [-2.281, 5.208, 19.5], [-1.51, 3.036, 19.51], [-0.74, 0.865, 19.5], [-4.588, 5.575, 19.501], [-3.818, 3.403, 19.507], [-3.049, 1.229, 19.512], [-6.894, 5.941, 19.496], [-6.124, 3.768, 19.499], [-5.354, 1.598, 19.508], [-8.432, 4.128, 19.502], [-7.661, 1.96, 19.506], [-10.462, 5.799, 21.281], [-9.692, 3.633, 21.288], [-8.92, 1.464, 21.281], [-12.77, 0.012, 21.273], [-12.0, 3.994, 21.284], [-11.23, 1.823, 21.291], [-2.003, 0.378, 21.282], [-1.234, 4.359, 21.284], [-0.464, 2.188, 21.285], [-4.31, 0.744, 21.28], [-3.542, 4.723, 21.287], [-2.772, 2.554, 21.292], [-6.615, 1.106, 21.289], [-5.849, 5.085, 21.282], [-5.078, 2.917, 21.292], [-8.152, 5.444, 21.276], [-7.382, 3.278, 21.284], [-10.741, 4.473, 23.07], [-9.974, 2.306, 23.072], [-9.199, 0.134, 23.039], [-13.045, 4.839, 23.059], [-12.274, 2.669, 23.07], [-11.503, 0.497, 23.055], [-2.282, 5.207, 23.063], [-1.512, 3.038, 23.07], [-0.736, 0.862, 23.042], [-4.585, 5.57, 23.055], [-3.818, 3.406, 23.082], [-3.046, 1.238, 23.062], [-6.892, 5.933, 23.062], [-6.124, 3.765, 23.072], [-5.356, 1.597, 23.068], [-8.435, 4.121, 23.069], [-7.66, 1.955, 23.068]]}, "structure_relaxed_in_r2scan": {"lattice_angstrom": [[0.0, 6.152, 0.0], [-13.075, 0.0, 0.0], [6.391, -1.768, 42.921]], "species": ["Be", "Be", "Be", "Be", "Be", "Be", "Be", "Be", "Be", "Be", "Be", "Be", "Be", "Be", "Be", "Be", "Be", "Be", "Be", "Be", "Be", "Be", "Be", "Be", "Be", "Be", "Be", "Be", "Be", "Be", "Be", "Be", "Be", "Be", "Al", "Al", "Al", "Sb", "Sb", "Sb", "Sb", "Sb", "Ga", "Sb", "Ga", "Ga", "Sb", "Al", "Al", "Sb", "Al", "Sb", "Sb", "Sb", "Sb", "Ga", "Ga", "Ga", "Sb", "Al", "Sb", "Al", "Sb", "Al", "Ga", "Sb", "Ga", "Sb", "Ga", "Sb", "Sb", "Al", "Sb", "Al", "Sb", "Al", "Ga", "Sb", "Ga", "Sb", "Ga", "Sb", "Sb", "Al", "Sb", "Al", "Sb", "Al", "Ga", "Sb", "Ga", "Sb", "Ga", "Sb", "Sb", "Al", "Sb", "Al", "Sb", "Al", "Ga", "Ga", "Sb", "Ga", "Sb", "Sb", "Sb", "Sb", "Sb", "Al", "Al", "Al", "Be", "Be", "Be", "Be", "Be", "Be", "Be", "Be", "Be", "Be", "Be", "Be", "Be", "Be", "Be", "Be", "Be", "Be", "Be", "Be", "Be", "Be", "Be", "Be", "Be", "Be", "Be", "Be", "Be", "Be", "Be", "Be", "Be", "Be", "Be", "Be", "Be", "Be", "Be", "Be", "Be", "Be", "Be", "Be", "Be", "Be", "Be", "Be", "Be", "Be", "Be", "Be", "Be", "Be", "Be", "Be", "Be", "Be", "Be", "Be", "Be", "Be", "Be", "Be", "Be", "Be", "Be", "Be", "Be", "Be", "Be", "Be", "Be", "Be", "Be", "Be", "Be", "Be", "Be", "Be", "Be", "Be", "Be", "Be", "Be", "Be", "Be", "Be", "Be", "Be", "Be", "Be", "Be", "Be", "Be", "Be", "Be", "Be", "Be", "Be", "Be", "Be"], "cartesian_positions_angstrom": [[-6.08, 1.75, -18.152], [-10.701, 2.494, -18.139], [-2.248, 3.201, -18.153], [-8.4, 2.137, -18.148], [-1.468, 1.066, -18.131], [-6.849, 3.936, -18.141], [-3.77, 1.393, -18.129], [-7.63, 6.138, -18.1], [-13.02, 2.854, -18.108], [-0.69, 5.038, -18.092], [-12.233, 0.715, -18.096], [-9.148, 4.324, -18.094], [-5.309, 5.744, -18.087], [-3.014, 5.38, -18.084], [-4.553, 3.56, -18.095], [-9.917, 0.363, -18.08], [-11.453, 4.676, -18.065], [-7.133, 2.576, -16.455], [-11.81, 3.345, -16.373], [-1.743, 5.945, -16.361], [-9.462, 2.957, -16.368], [-2.545, 1.876, -16.355], [-4.87, 2.215, -16.342], [-6.369, 0.494, -16.339], [-1.022, 3.696, -16.355], [-0.248, 1.554, -16.321], [-7.846, 4.824, -16.307], [-3.294, 4.041, -16.34], [-5.609, 4.419, -16.322], [-8.648, 0.868, -16.306], [-10.997, 1.235, -16.278], [-12.502, 5.579, -16.268], [-10.17, 5.224, -16.268], [-4.052, 0.09, -16.234], [-6.557, 3.109, -14.281], [-2.222, 2.951, -14.274], [-10.86, 2.718, -14.216], [-13.003, 4.418, -14.063], [-4.35, 4.659, -14.029], [-8.87, 4.521, -13.997], [-6.571, 1.593, -12.049], [-2.171, 1.554, -12.007], [-0.038, 6.134, -11.975], [-10.928, 1.456, -11.914], [-8.72, 0.042, -11.929], [-4.378, 0.136, -11.916], [-4.369, 4.636, -9.823], [-2.189, 3.09, -9.821], [-6.54, 3.082, -9.832], [-0.018, 4.618, -9.794], [-10.907, 3.098, -9.812], [-8.712, 4.618, -9.793], [-2.19, 1.537, -7.639], [-6.536, 1.538, -7.642], [-10.897, 1.539, -7.635], [-4.363, 6.15, -7.628], [-0.005, 6.164, -7.625], [-8.717, 6.16, -7.623], [-8.716, 4.62, -5.448], [-10.896, 3.076, -5.448], [-4.358, 4.62, -5.448], [-6.537, 3.076, -5.448], [0.0, 4.62, -5.448], [-2.179, 3.076, -5.448], [-8.716, 0.0, -3.269], [-10.896, 1.532, -3.269], [-4.358, 0.0, -3.269], [-6.537, 1.532, -3.269], [0.0, 0.0, -3.269], [-2.179, 1.532, -3.269], [-8.716, 4.62, -1.09], [-10.896, 3.076, -1.09], [-4.358, 4.62, -1.09], [-6.537, 3.076, -1.09], [0.0, 4.62, -1.09], [-2.179, 3.076, -1.09], [-8.716, 0.0, 1.09], [-10.896, 1.532, 1.09], [-4.358, 0.0, 1.09], [-6.537, 1.532, 1.09], [0.0, 0.0, 1.09], [-2.179, 1.532, 1.09], [-8.716, 4.62, 3.269], [-10.896, 3.076, 3.269], [-4.358, 4.62, 3.269], [-6.537, 3.076, 3.269], [0.0, 4.62, 3.269], [-2.179, 3.076, 3.269], [-8.716, 0.0, 5.448], [-10.896, 1.532, 5.448], [-4.358, 0.0, 5.448], [-6.537, 1.532, 5.448], [0.0, 0.0, 5.448], [-2.179, 1.532, 5.448], [-4.348, 4.617, 7.616], [-6.546, 3.091, 7.632], [-8.729, 4.616, 7.621], [-2.172, 3.086, 7.636], [-13.073, 4.632, 7.638], [-10.896, 3.077, 7.64], [-4.339, 0.075, 9.73], [-0.011, 0.125, 9.739], [-6.562, 1.464, 9.747], [-8.737, 6.117, 9.82], [-10.877, 1.542, 9.833], [-2.184, 1.612, 9.862], [-4.467, 4.558, 11.79], [-8.617, 4.389, 11.892], [-13.045, 4.686, 11.882], [-6.443, 2.748, 12.044], [-10.932, 2.953, 12.095], [-2.183, 3.125, 12.101], [-12.754, 0.035, 14.075], [-5.805, 5.097, 14.101], [-8.143, 5.512, 14.105], [-6.611, 1.163, 14.108], [-3.489, 4.7, 14.133], [-11.968, 3.955, 14.181], [-1.259, 4.325, 14.175], [-5.096, 2.874, 14.179], [-9.739, 3.616, 14.18], [-1.994, 0.399, 14.161], [-0.48, 2.14, 14.168], [-4.272, 0.78, 14.173], [-10.436, 5.845, 14.165], [-11.236, 1.803, 14.166], [-8.933, 1.474, 14.177], [-7.406, 3.268, 14.214], [-2.76, 2.487, 14.259], [-6.887, 5.962, 15.912], [-6.126, 3.777, 15.937], [-10.748, 4.506, 15.93], [-4.584, 5.588, 15.918], [-2.27, 5.219, 15.935], [-0.754, 0.859, 15.938], [-3.835, 3.402, 15.942], [-9.207, 0.164, 15.928], [-8.455, 4.148, 15.941], [-13.057, 4.848, 15.935], [-11.526, 0.516, 15.933], [-12.287, 2.668, 15.958], [-7.657, 1.962, 15.956], [-5.372, 1.606, 15.957], [-9.985, 2.319, 15.968], [-1.506, 3.028, 15.988], [-3.04, 1.226, 15.974], [-10.452, 5.802, 17.706], [-9.693, 3.63, 17.717], [-8.919, 1.458, 17.72], [-12.766, 0.009, 17.703], [-11.996, 3.982, 17.709], [-11.227, 1.812, 17.726], [-1.996, 0.375, 17.716], [-1.23, 4.347, 17.718], [-0.464, 2.171, 17.725], [-4.306, 0.736, 17.714], [-3.538, 4.713, 17.706], [-2.767, 2.536, 17.735], [-6.613, 1.104, 17.716], [-5.844, 5.079, 17.696], [-5.081, 2.909, 17.722], [-8.15, 5.452, 17.703], [-7.377, 3.273, 17.71], [-10.742, 4.489, 19.485], [-9.977, 2.321, 19.5], [-9.204, 0.152, 19.483], [-13.053, 4.854, 19.492], [-12.279, 2.682, 19.496], [-11.515, 0.513, 19.488], [-2.288, 5.215, 19.486], [-1.518, 3.042, 19.502], [-0.747, 0.872, 19.487], [-4.592, 5.583, 19.487], [-3.822, 3.41, 19.496], [-3.056, 1.239, 19.497], [-6.901, 5.949, 19.483], [-6.129, 3.773, 19.49], [-5.361, 1.604, 19.499], [-8.439, 4.139, 19.494], [-7.665, 1.967, 19.495], [-10.456, 5.791, 21.256], [-9.687, 3.62, 21.273], [-8.915, 1.448, 21.263], [-12.769, 0.004, 21.256], [-11.996, 3.985, 21.266], [-11.227, 1.814, 21.271], [-1.999, 0.37, 21.256], [-1.23, 4.349, 21.269], [-0.462, 2.174, 21.267], [-4.306, 0.731, 21.261], [-3.539, 4.716, 21.27], [-2.767, 2.543, 21.273], [-6.611, 1.099, 21.268], [-5.843, 5.078, 21.264], [-5.077, 2.903, 21.28], [-8.15, 5.437, 21.262], [-7.377, 3.269, 21.268], [-10.745, 4.482, 23.048], [-9.983, 2.31, 23.051], [-9.208, 0.138, 23.023], [-13.055, 4.85, 23.036], [-12.276, 2.673, 23.043], [-11.512, 0.508, 23.03], [-2.286, 5.216, 23.038], [-1.519, 3.045, 23.052], [-0.745, 0.861, 23.018], [-4.593, 5.585, 23.04], [-3.82, 3.416, 23.065], [-3.053, 1.243, 23.038], [-6.898, 5.945, 23.034], [-6.128, 3.777, 23.056], [-5.363, 1.601, 23.051], [-8.44, 4.131, 23.051], [-7.664, 1.958, 23.043]]}}, {"contact_face": "(0001)", "contact_strains_percent": [4.6, -3.8], "area_angstrom2": 107.2, "formula": "Al28Be216Ga24Sb52", "electron_barrier_eV": 0.13, "hole_barrier_eV": 0.71, "interface_energy_J_per_m2": 1.57, "k_mesh": [4, 2, 1], "largest_force_eV_per_angstrom": 0.055, "relaxation_settled": true, "thickest_mixed_layer_angstrom": 0.0, "contact_atoms": 216, "contact_atoms_over_3.6_angstrom_from_the_semiconductors": 168, "structure_from_the_learned_potential": {"lattice_angstrom": [[8.716, 0.0, 0.0], [0.0, 12.304, 0.0], [-2.201, -4.129, 44.727]], "species": ["Be", "Be", "Be", "Be", "Be", "Be", "Be", "Be", "Be", "Be", "Be", "Be", "Be", "Be", "Be", "Be", "Be", "Be", "Be", "Be", "Be", "Be", "Be", "Be", "Be", "Be", "Be", "Be", "Be", "Be", "Be", "Be", "Be", "Be", "Be", "Be", "Be", "Be", "Be", "Be", "Be", "Be", "Be", "Be", "Be", "Be", "Be", "Be", "Al", "Al", "Al", "Al", "Sb", "Sb", "Sb", "Sb", "Sb", "Sb", "Sb", "Sb", "Ga", "Ga", "Ga", "Ga", "Sb", "Sb", "Al", "Sb", "Sb", "Al", "Al", "Al", "Sb", "Sb", "Sb", "Sb", "Ga", "Ga", "Ga", "Ga", "Sb", "Al", "Sb", "Al", "Sb", "Al", "Sb", "Al", "Ga", "Sb", "Ga", "Sb", "Ga", "Sb", "Ga", "Sb", "Sb", "Al", "Sb", "Al", "Sb", "Al", "Sb", "Al", "Ga", "Sb", "Ga", "Sb", "Ga", "Sb", "Ga", "Sb", "Sb", "Al", "Sb", "Al", "Sb", "Al", "Sb", "Al", "Ga", "Sb", "Ga", "Sb", "Ga", "Sb", "Ga", "Sb", "Sb", "Sb", "Sb", "Sb", "Al", "Al", "Al", "Al", "Ga", "Ga", "Ga", "Ga", "Sb", "Sb", "Sb", "Sb", "Sb", "Sb", "Sb", "Sb", "Al", "Al", "Al", "Al", "Be", "Be", "Be", "Be", "Be", "Be", "Be", "Be", "Be", "Be", "Be", "Be", "Be", "Be", "Be", "Be", "Be", "Be", "Be", "Be", "Be", "Be", "Be", "Be", "Be", "Be", "Be", "Be", "Be", "Be", "Be", "Be", "Be", "Be", "Be", "Be", "Be", "Be", "Be", "Be", "Be", "Be", "Be", "Be", "Be", "Be", "Be", "Be", "Be", "Be", "Be", "Be", "Be", "Be", "Be", "Be", "Be", "Be", "Be", "Be", "Be", "Be", "Be", "Be", "Be", "Be", "Be", "Be", "Be", "Be", "Be", "Be", "Be", "Be", "Be", "Be", "Be", "Be", "Be", "Be", "Be", "Be", "Be", "Be", "Be", "Be", "Be", "Be", "Be", "Be", "Be", "Be", "Be", "Be", "Be", "Be", "Be", "Be", "Be", "Be", "Be", "Be", "Be", "Be", "Be", "Be", "Be", "Be", "Be", "Be", "Be", "Be", "Be", "Be", "Be", "Be", "Be", "Be", "Be", "Be", "Be", "Be", "Be", "Be", "Be", "Be", "Be", "Be", "Be", "Be", "Be", "Be", "Be", "Be", "Be", "Be", "Be", "Be", "Be", "Be", "Be", "Be", "Be", "Be", "Be", "Be", "Be", "Be", "Be", "Be", "Be", "Be", "Be", "Be", "Be", "Be", "Be", "Be", "Be", "Be", "Be", "Be", "Be", "Be", "Be", "Be", "Be", "Be"], "cartesian_positions_angstrom": [[7.095, 2.476, -18.121], [2.737, 2.476, -18.122], [1.641, 8.628, -18.121], [5.999, 8.628, -18.121], [8.177, 8.643, -18.102], [3.818, 8.643, -18.102], [4.918, 2.491, -18.101], [0.56, 2.491, -18.101], [1.632, 0.445, -18.1], [5.99, 0.445, -18.1], [2.746, 6.597, -18.1], [7.104, 6.597, -18.1], [3.844, 4.552, -18.092], [4.892, 10.706, -18.092], [0.534, 10.706, -18.092], [8.202, 4.552, -18.092], [0.569, 6.591, -18.092], [4.927, 6.591, -18.092], [8.168, 0.439, -18.092], [3.809, 0.439, -18.092], [6.02, 4.555, -18.082], [1.661, 4.555, -18.082], [7.075, 10.706, -18.082], [2.717, 10.706, -18.082], [5.974, 9.954, -16.333], [1.615, 9.954, -16.333], [2.761, 3.8, -16.33], [1.664, 1.771, -16.321], [7.119, 3.8, -16.33], [6.022, 1.771, -16.321], [7.074, 7.922, -16.323], [2.716, 7.922, -16.322], [1.659, 5.908, -16.31], [2.719, 12.058, -16.31], [6.017, 5.908, -16.31], [7.077, 12.058, -16.31], [3.826, 1.765, -16.29], [8.184, 1.765, -16.29], [0.554, 7.918, -16.29], [4.912, 7.918, -16.29], [0.622, 3.797, -16.276], [4.98, 3.797, -16.276], [3.753, 9.948, -16.273], [8.112, 9.948, -16.273], [4.892, 12.076, -16.238], [8.202, 5.924, -16.24], [0.534, 12.076, -16.238], [3.844, 5.924, -16.24], [1.826, 2.957, -14.218], [2.546, 9.105, -14.22], [6.184, 2.957, -14.218], [6.904, 9.105, -14.22], [8.35, 4.614, -14.064], [3.992, 4.614, -14.064], [4.748, 10.761, -14.062], [0.39, 10.762, -14.063], [2.151, 1.54, -11.995], [6.51, 1.54, -11.995], [6.585, 7.694, -11.993], [2.227, 7.692, -11.992], [4.349, 0.044, -11.916], [4.387, 6.196, -11.914], [8.707, 0.044, -11.916], [0.028, 6.196, -11.914], [4.39, 4.611, -9.792], [4.336, 10.765, -9.793], [2.207, 3.086, -9.81], [0.034, 4.612, -9.792], [8.695, 10.764, -9.793], [6.565, 3.088, -9.811], [6.519, 9.241, -9.81], [2.161, 9.241, -9.81], [2.18, 7.697, -7.641], [6.539, 7.698, -7.64], [6.544, 1.546, -7.64], [2.186, 1.545, -7.64], [0.003, 12.318, -7.61], [4.361, 12.318, -7.61], [4.362, 6.166, -7.609], [0.003, 6.166, -7.61], [8.716, 10.772, -5.448], [6.537, 9.228, -5.448], [8.716, 4.62, -5.448], [6.537, 3.076, -5.448], [4.358, 10.772, -5.448], [2.179, 9.228, -5.448], [4.358, 4.62, -5.448], [2.179, 3.076, -5.448], [8.716, 0.0, -3.269], [6.537, 7.684, -3.269], [8.716, 6.152, -3.269], [6.537, 1.532, -3.269], [4.358, 0.0, -3.269], [2.179, 7.684, -3.269], [4.358, 6.152, -3.269], [2.179, 1.532, -3.269], [8.716, 10.772, -1.09], [6.537, 9.228, -1.09], [8.716, 4.62, -1.09], [6.537, 3.076, -1.09], [4.358, 10.772, -1.09], [2.179, 9.228, -1.09], [4.358, 4.62, -1.09], [2.179, 3.076, -1.09], [8.716, 0.0, 1.09], [6.537, 7.684, 1.09], [8.716, 6.152, 1.09], [6.537, 1.532, 1.09], [4.358, 0.0, 1.09], [2.179, 7.684, 1.09], [4.358, 6.152, 1.09], [2.179, 1.532, 1.09], [8.716, 10.772, 3.269], [6.537, 9.228, 3.269], [8.716, 4.62, 3.269], [6.537, 3.076, 3.269], [4.358, 10.772, 3.269], [2.179, 9.228, 3.269], [4.358, 4.62, 3.269], [2.179, 3.076, 3.269], [8.716, 0.0, 5.448], [6.537, 7.684, 5.448], [8.716, 6.152, 5.448], [6.537, 1.532, 5.448], [4.358, 0.0, 5.448], [2.179, 7.684, 5.448], [4.358, 6.152, 5.448], [2.179, 1.532, 5.448], [4.326, 10.745, 7.621], [8.684, 10.745, 7.621], [0.023, 4.593, 7.621], [4.382, 4.593, 7.621], [6.509, 9.221, 7.621], [2.151, 9.221, 7.621], [2.198, 3.067, 7.623], [6.556, 3.067, 7.623], [0.018, 6.178, 9.74], [4.334, 0.026, 9.741], [4.376, 6.178, 9.74], [8.693, 0.026, 9.741], [6.574, 7.676, 9.811], [2.216, 7.676, 9.811], [2.137, 1.523, 9.815], [6.495, 1.523, 9.815], [4.728, 10.742, 11.89], [0.37, 10.742, 11.89], [3.97, 4.594, 11.89], [8.328, 4.594, 11.89], [1.806, 2.933, 12.048], [2.529, 9.081, 12.049], [6.164, 2.933, 12.048], [6.888, 9.081, 12.049], [0.516, 12.06, 14.066], [8.184, 5.91, 14.066], [3.826, 5.91, 14.066], [4.875, 12.06, 14.066], [3.736, 9.926, 14.1], [8.095, 9.926, 14.1], [0.602, 3.774, 14.101], [4.96, 3.774, 14.101], [4.896, 7.901, 14.114], [0.537, 7.901, 14.114], [8.166, 1.747, 14.114], [3.807, 1.747, 14.114], [7.06, 12.042, 14.136], [5.999, 5.89, 14.136], [2.702, 12.042, 14.136], [1.64, 5.89, 14.136], [1.646, 1.751, 14.152], [6.004, 1.751, 14.152], [7.057, 7.902, 14.152], [2.699, 7.902, 14.152], [7.1, 3.778, 14.156], [2.742, 3.778, 14.156], [1.598, 9.932, 14.158], [5.956, 9.932, 14.158], [2.698, 10.684, 15.908], [6.0, 4.532, 15.908], [1.642, 4.532, 15.908], [7.056, 10.684, 15.908], [8.148, 0.419, 15.918], [4.907, 6.572, 15.918], [0.549, 6.572, 15.918], [3.79, 0.419, 15.918], [8.182, 4.532, 15.92], [3.824, 4.532, 15.92], [4.873, 10.684, 15.92], [0.515, 10.685, 15.92], [7.084, 6.576, 15.926], [1.613, 0.424, 15.926], [2.726, 6.576, 15.926], [5.971, 0.424, 15.926], [0.54, 2.472, 15.927], [4.898, 2.472, 15.927], [3.799, 8.624, 15.93], [8.157, 8.624, 15.93], [5.979, 8.609, 15.948], [1.621, 8.609, 15.948], [2.718, 2.456, 15.949], [7.076, 2.456, 15.949], [5.988, 1.73, 17.731], [7.08, 3.783, 17.712], [5.975, 9.935, 17.712], [7.069, 11.984, 17.714], [8.165, 1.73, 17.718], [0.543, 3.781, 17.704], [5.986, 5.832, 17.713], [7.067, 7.882, 17.731], [8.154, 9.934, 17.704], [0.531, 11.987, 17.709], [1.629, 1.73, 17.731], [2.722, 3.783, 17.712], [8.166, 5.834, 17.709], [0.532, 7.882, 17.718], [1.617, 9.935, 17.712], [2.711, 11.984, 17.714], [3.807, 1.73, 17.718], [4.901, 3.781, 17.704], [1.628, 5.832, 17.713], [2.709, 7.882, 17.731], [3.796, 9.934, 17.704], [4.889, 11.987, 17.709], [3.808, 5.834, 17.709], [4.89, 7.882, 17.718], [7.074, 2.472, 19.502], [8.166, 4.522, 19.492], [7.07, 10.672, 19.492], [8.161, 0.42, 19.497], [0.536, 2.472, 19.497], [1.628, 4.52, 19.492], [7.074, 6.572, 19.496], [8.161, 8.624, 19.497], [0.531, 10.674, 19.492], [1.623, 0.42, 19.496], [2.716, 2.472, 19.502], [3.808, 4.522, 19.492], [0.537, 6.572, 19.497], [1.623, 8.624, 19.502], [2.712, 10.672, 19.492], [3.802, 0.42, 19.497], [4.895, 2.472, 19.497], [5.986, 4.52, 19.492], [2.716, 6.572, 19.496], [3.802, 8.624, 19.497], [4.89, 10.674, 19.492], [5.981, 0.42, 19.496], [4.895, 6.572, 19.497], [5.981, 8.624, 19.502], [5.984, 1.729, 21.28], [7.073, 3.781, 21.276], [5.981, 9.933, 21.276], [7.073, 11.983, 21.278], [8.163, 1.729, 21.279], [0.536, 3.78, 21.273], [5.982, 5.831, 21.278], [7.07, 7.881, 21.28], [8.16, 9.933, 21.273], [0.535, 11.984, 21.277], [1.626, 1.729, 21.28], [2.714, 3.781, 21.276], [8.161, 5.832, 21.277], [0.533, 7.881, 21.279], [1.623, 9.933, 21.276], [2.714, 11.983, 21.278], [3.805, 1.729, 21.279], [4.894, 3.78, 21.273], [1.623, 5.831, 21.278], [2.712, 7.881, 21.28], [3.802, 9.933, 21.273], [4.894, 11.984, 21.277], [3.802, 5.832, 21.277], [4.891, 7.881, 21.279], [7.074, 2.469, 23.058], [8.161, 4.52, 23.052], [7.072, 10.672, 23.056], [8.164, 0.416, 23.062], [0.537, 2.468, 23.058], [1.624, 4.52, 23.056], [7.068, 6.57, 23.062], [8.158, 8.62, 23.058], [0.535, 10.672, 23.052], [1.628, 0.418, 23.062], [2.716, 2.469, 23.058], [3.802, 4.52, 23.052], [0.532, 6.568, 23.062], [1.622, 8.621, 23.058], [2.714, 10.672, 23.056], [3.806, 0.416, 23.062], [4.896, 2.468, 23.058], [5.982, 4.52, 23.056], [2.71, 6.57, 23.062], [3.8, 8.62, 23.058], [4.893, 10.672, 23.052], [5.986, 0.418, 23.062], [4.89, 6.568, 23.062], [5.98, 8.621, 23.058], [5.986, 1.727, 24.846], [7.068, 3.775, 24.837], [5.984, 9.927, 24.837], [7.079, 11.979, 24.85], [8.164, 1.725, 24.841], [0.529, 3.776, 24.824], [5.973, 5.827, 24.85], [7.066, 7.88, 24.846], [8.164, 9.928, 24.824], [0.541, 11.981, 24.842], [1.628, 1.727, 24.846], [2.71, 3.775, 24.837], [8.152, 5.829, 24.843], [0.53, 7.877, 24.841], [1.626, 9.927, 24.837], [2.721, 11.979, 24.85], [3.806, 1.725, 24.841], [4.887, 3.776, 24.824], [1.615, 5.827, 24.849], [2.708, 7.88, 24.846], [3.806, 9.928, 24.824], [4.9, 11.981, 24.842], [3.794, 5.829, 24.843], [4.888, 7.877, 24.841]]}, "structure_relaxed_in_r2scan": {"lattice_angstrom": [[8.716, 0.0, 0.0], [0.0, 12.304, 0.0], [-2.2, -4.129, 44.731]], "species": ["Be", "Be", "Be", "Be", "Be", "Be", "Be", "Be", "Be", "Be", "Be", "Be", "Be", "Be", "Be", "Be", "Be", "Be", "Be", "Be", "Be", "Be", "Be", "Be", "Be", "Be", "Be", "Be", "Be", "Be", "Be", "Be", "Be", "Be", "Be", "Be", "Be", "Be", "Be", "Be", "Be", "Be", "Be", "Be", "Be", "Be", "Be", "Be", "Al", "Al", "Al", "Al", "Sb", "Sb", "Sb", "Sb", "Sb", "Sb", "Sb", "Sb", "Ga", "Ga", "Ga", "Ga", "Sb", "Sb", "Al", "Sb", "Sb", "Al", "Al", "Al", "Sb", "Sb", "Sb", "Sb", "Ga", "Ga", "Ga", "Ga", "Sb", "Al", "Sb", "Al", "Sb", "Al", "Sb", "Al", "Ga", "Sb", "Ga", "Sb", "Ga", "Sb", "Ga", "Sb", "Sb", "Al", "Sb", "Al", "Sb", "Al", "Sb", "Al", "Ga", "Sb", "Ga", "Sb", "Ga", "Sb", "Ga", "Sb", "Sb", "Al", "Sb", "Al", "Sb", "Al", "Sb", "Al", "Ga", "Sb", "Ga", "Sb", "Ga", "Sb", "Ga", "Sb", "Sb", "Sb", "Sb", "Sb", "Al", "Al", "Al", "Al", "Ga", "Ga", "Ga", "Ga", "Sb", "Sb", "Sb", "Sb", "Sb", "Sb", "Sb", "Sb", "Al", "Al", "Al", "Al", "Be", "Be", "Be", "Be", "Be", "Be", "Be", "Be", "Be", "Be", "Be", "Be", "Be", "Be", "Be", "Be", "Be", "Be", "Be", "Be", "Be", "Be", "Be", "Be", "Be", "Be", "Be", "Be", "Be", "Be", "Be", "Be", "Be", "Be", "Be", "Be", "Be", "Be", "Be", "Be", "Be", "Be", "Be", "Be", "Be", "Be", "Be", "Be", "Be", "Be", "Be", "Be", "Be", "Be", "Be", "Be", "Be", "Be", "Be", "Be", "Be", "Be", "Be", "Be", "Be", "Be", "Be", "Be", "Be", "Be", "Be", "Be", "Be", "Be", "Be", "Be", "Be", "Be", "Be", "Be", "Be", "Be", "Be", "Be", "Be", "Be", "Be", "Be", "Be", "Be", "Be", "Be", "Be", "Be", "Be", "Be", "Be", "Be", "Be", "Be", "Be", "Be", "Be", "Be", "Be", "Be", "Be", "Be", "Be", "Be", "Be", "Be", "Be", "Be", "Be", "Be", "Be", "Be", "Be", "Be", "Be", "Be", "Be", "Be", "Be", "Be", "Be", "Be", "Be", "Be", "Be", "Be", "Be", "Be", "Be", "Be", "Be", "Be", "Be", "Be", "Be", "Be", "Be", "Be", "Be", "Be", "Be", "Be", "Be", "Be", "Be", "Be", "Be", "Be", "Be", "Be", "Be", "Be", "Be", "Be", "Be", "Be", "Be", "Be", "Be", "Be", "Be", "Be"], "cartesian_positions_angstrom": [[7.094, 2.495, -18.117], [2.736, 2.495, -18.117], [1.641, 8.646, -18.117], [5.999, 8.646, -18.117], [8.181, 8.648, -18.115], [3.822, 8.648, -18.115], [4.913, 2.496, -18.114], [0.555, 2.496, -18.115], [1.636, 0.457, -18.093], [5.995, 0.457, -18.093], [2.74, 6.608, -18.093], [7.098, 6.608, -18.093], [3.842, 4.559, -18.089], [4.893, 10.712, -18.089], [0.534, 10.712, -18.089], [8.2, 4.559, -18.089], [0.572, 6.602, -18.087], [4.93, 6.602, -18.087], [8.163, 0.45, -18.087], [3.805, 0.45, -18.087], [6.019, 4.562, -18.093], [1.661, 4.562, -18.093], [7.074, 10.714, -18.092], [2.715, 10.714, -18.092], [5.971, 9.948, -16.336], [1.613, 9.948, -16.336], [2.762, 3.796, -16.336], [1.654, 1.759, -16.308], [7.121, 3.796, -16.336], [6.012, 1.759, -16.308], [7.081, 7.912, -16.309], [2.723, 7.912, -16.309], [1.657, 5.897, -16.31], [2.72, 12.05, -16.31], [6.015, 5.897, -16.31], [7.078, 12.05, -16.31], [3.838, 1.743, -16.294], [8.196, 1.743, -16.294], [0.539, 7.895, -16.293], [4.898, 7.895, -16.293], [0.616, 3.781, -16.294], [4.974, 3.781, -16.294], [3.76, 9.933, -16.293], [8.118, 9.933, -16.293], [4.897, 12.064, -16.206], [8.196, 5.912, -16.206], [0.538, 12.064, -16.206], [3.838, 5.912, -16.206], [1.795, 2.961, -14.228], [2.578, 9.11, -14.229], [6.154, 2.961, -14.228], [6.936, 9.11, -14.229], [8.336, 4.566, -13.997], [3.977, 4.566, -13.997], [4.754, 10.716, -13.997], [0.396, 10.716, -13.997], [2.131, 1.545, -11.997], [6.489, 1.545, -11.997], [6.6, 7.697, -11.996], [2.242, 7.697, -11.996], [4.325, 0.059, -11.921], [4.406, 6.211, -11.92], [8.684, 0.059, -11.921], [0.048, 6.211, -11.92], [4.385, 4.621, -9.79], [4.341, 10.774, -9.79], [2.201, 3.088, -9.818], [0.027, 4.621, -9.79], [8.7, 10.774, -9.79], [6.559, 3.088, -9.818], [6.525, 9.241, -9.818], [2.167, 9.241, -9.818], [2.176, 7.689, -7.636], [6.534, 7.689, -7.636], [6.546, 1.536, -7.635], [2.188, 1.536, -7.635], [0.006, 12.311, -7.621], [4.365, 12.311, -7.621], [4.357, 6.159, -7.621], [-0.001, 6.159, -7.621], [8.716, 10.772, -5.448], [6.537, 9.228, -5.448], [8.716, 4.62, -5.448], [6.537, 3.076, -5.448], [4.358, 10.772, -5.448], [2.179, 9.228, -5.448], [4.358, 4.62, -5.448], [2.179, 3.076, -5.448], [8.716, 0.0, -3.269], [6.537, 7.684, -3.269], [8.716, 6.152, -3.269], [6.537, 1.532, -3.269], [4.358, 0.0, -3.269], [2.179, 7.684, -3.269], [4.358, 6.152, -3.269], [2.179, 1.532, -3.269], [8.716, 10.772, -1.09], [6.537, 9.228, -1.09], [8.716, 4.62, -1.09], [6.537, 3.076, -1.09], [4.358, 10.772, -1.09], [2.179, 9.228, -1.09], [4.358, 4.62, -1.09], [2.179, 3.076, -1.09], [8.716, 0.0, 1.09], [6.537, 7.684, 1.09], [8.716, 6.152, 1.09], [6.537, 1.532, 1.09], [4.358, 0.0, 1.09], [2.179, 7.684, 1.09], [4.358, 6.152, 1.09], [2.179, 1.532, 1.09], [8.716, 10.772, 3.269], [6.537, 9.228, 3.269], [8.716, 4.62, 3.269], [6.537, 3.076, 3.269], [4.358, 10.772, 3.269], [2.179, 9.228, 3.269], [4.358, 4.62, 3.269], [2.179, 3.076, 3.269], [8.716, 0.0, 5.448], [6.537, 7.684, 5.448], [8.716, 6.152, 5.448], [6.537, 1.532, 5.448], [4.358, 0.0, 5.448], [2.179, 7.684, 5.448], [4.358, 6.152, 5.448], [2.179, 1.532, 5.448], [4.334, 10.758, 7.615], [8.693, 10.758, 7.615], [0.019, 4.605, 7.615], [4.377, 4.605, 7.615], [6.518, 9.224, 7.638], [2.16, 9.224, 7.638], [2.194, 3.071, 7.638], [6.552, 3.071, 7.638], [0.027, 6.187, 9.75], [4.324, 0.036, 9.75], [4.385, 6.187, 9.75], [8.682, 0.036, 9.75], [6.581, 7.675, 9.816], [2.222, 7.675, 9.816], [2.128, 1.523, 9.817], [6.486, 1.523, 9.817], [4.743, 10.683, 11.826], [0.384, 10.683, 11.827], [3.956, 4.532, 11.827], [8.314, 4.532, 11.827], [1.771, 2.92, 12.056], [2.568, 9.072, 12.056], [6.129, 2.92, 12.057], [6.927, 9.072, 12.056], [0.522, 12.043, 14.033], [8.176, 5.891, 14.033], [3.817, 5.891, 14.033], [4.88, 12.043, 14.033], [3.742, 9.912, 14.12], [8.101, 9.912, 14.12], [0.596, 3.76, 14.12], [4.955, 3.76, 14.12], [4.879, 7.87, 14.114], [0.52, 7.87, 14.114], [8.177, 1.718, 14.113], [3.819, 1.718, 14.113], [7.061, 12.029, 14.13], [5.994, 5.877, 14.13], [2.703, 12.029, 14.13], [1.636, 5.877, 14.13], [1.636, 1.734, 14.133], [5.994, 1.734, 14.133], [7.062, 7.886, 14.133], [2.704, 7.886, 14.133], [7.1, 3.776, 14.158], [2.742, 3.776, 14.158], [1.597, 9.929, 14.158], [5.956, 9.929, 14.158], [2.698, 10.692, 15.916], [5.999, 4.54, 15.916], [1.641, 4.54, 15.916], [7.056, 10.692, 15.916], [8.147, 0.427, 15.913], [4.908, 6.579, 15.914], [0.55, 6.579, 15.914], [3.789, 0.427, 15.913], [8.18, 4.536, 15.912], [3.822, 4.536, 15.912], [4.875, 10.688, 15.912], [0.517, 10.688, 15.912], [7.077, 6.584, 15.917], [1.62, 0.432, 15.917], [2.719, 6.584, 15.917], [5.978, 0.432, 15.917], [0.537, 2.472, 15.936], [4.895, 2.472, 15.936], [3.802, 8.625, 15.936], [8.16, 8.625, 15.936], [5.978, 8.622, 15.938], [1.62, 8.622, 15.938], [2.718, 2.47, 15.938], [7.077, 2.47, 15.938], [5.986, 1.737, 17.718], [7.078, 3.786, 17.707], [5.976, 9.938, 17.708], [7.071, 11.995, 17.714], [8.165, 1.732, 17.717], [0.544, 3.783, 17.698], [5.984, 5.843, 17.714], [7.068, 7.889, 17.718], [8.152, 9.935, 17.698], [0.533, 11.997, 17.694], [1.628, 1.737, 17.718], [2.72, 3.786, 17.707], [8.163, 5.845, 17.694], [0.531, 7.885, 17.717], [1.618, 9.938, 17.708], [2.712, 11.995, 17.714], [3.807, 1.732, 17.717], [4.902, 3.783, 17.698], [1.626, 5.843, 17.714], [2.71, 7.889, 17.718], [3.794, 9.935, 17.698], [4.891, 11.997, 17.694], [3.805, 5.845, 17.694], [4.89, 7.885, 17.717], [7.073, 2.474, 19.498], [8.165, 4.526, 19.493], [7.068, 10.679, 19.489], [8.159, 0.425, 19.498], [0.536, 2.478, 19.5], [1.628, 4.527, 19.489], [7.071, 6.58, 19.497], [8.16, 8.631, 19.501], [0.531, 10.678, 19.493], [1.624, 0.428, 19.497], [2.715, 2.474, 19.498], [3.807, 4.526, 19.493], [0.536, 6.577, 19.498], [1.623, 8.626, 19.499], [2.71, 10.679, 19.489], [3.801, 0.425, 19.498], [4.894, 2.478, 19.5], [5.986, 4.527, 19.489], [2.713, 6.58, 19.497], [3.802, 8.631, 19.501], [4.889, 10.678, 19.493], [5.983, 0.428, 19.497], [4.895, 6.577, 19.498], [5.981, 8.626, 19.499], [5.985, 1.736, 21.285], [7.073, 3.784, 21.276], [5.98, 9.936, 21.276], [7.074, 11.988, 21.279], [8.163, 1.734, 21.279], [0.535, 3.785, 21.273], [5.98, 5.836, 21.28], [7.069, 7.888, 21.285], [8.16, 9.938, 21.273], [0.537, 11.989, 21.271], [1.626, 1.736, 21.285], [2.715, 3.784, 21.276], [8.159, 5.837, 21.271], [0.532, 7.887, 21.28], [1.622, 9.936, 21.276], [2.715, 11.988, 21.279], [3.805, 1.734, 21.279], [4.893, 3.785, 21.273], [1.622, 5.836, 21.28], [2.711, 7.888, 21.285], [3.802, 9.938, 21.273], [4.895, 11.989, 21.271], [3.8, 5.837, 21.271], [4.89, 7.887, 21.28], [7.076, 2.473, 23.06], [8.162, 4.524, 23.056], [7.07, 10.677, 23.051], [8.165, 0.423, 23.064], [0.537, 2.478, 23.058], [1.625, 4.525, 23.051], [7.067, 6.578, 23.061], [8.158, 8.631, 23.058], [0.533, 10.676, 23.056], [1.628, 0.425, 23.061], [2.718, 2.473, 23.06], [3.804, 4.524, 23.056], [0.53, 6.575, 23.064], [1.618, 8.626, 23.06], [2.712, 10.677, 23.051], [3.807, 0.423, 23.064], [4.895, 2.478, 23.058], [5.983, 4.525, 23.051], [2.708, 6.578, 23.061], [3.8, 8.631, 23.058], [4.891, 10.676, 23.056], [5.986, 0.425, 23.061], [4.888, 6.575, 23.064], [5.977, 8.626, 23.06], [5.986, 1.74, 24.862], [7.068, 3.78, 24.837], [5.984, 9.932, 24.837], [7.082, 11.982, 24.855], [8.164, 1.738, 24.841], [0.531, 3.784, 24.836], [5.971, 5.83, 24.855], [7.066, 7.892, 24.862], [8.163, 9.937, 24.836], [0.542, 11.987, 24.843], [1.628, 1.74, 24.862], [2.71, 3.78, 24.837], [8.152, 5.835, 24.843], [0.53, 7.89, 24.841], [1.626, 9.932, 24.837], [2.723, 11.982, 24.855], [3.806, 1.738, 24.841], [4.889, 3.784, 24.836], [1.613, 5.83, 24.855], [2.708, 7.892, 24.862], [3.805, 9.937, 24.836], [4.901, 11.987, 24.843], [3.793, 5.835, 24.843], [4.888, 7.89, 24.841]]}}, {"contact_face": "(10-11)", "contact_strains_percent": [0.8, -3.7], "area_angstrom2": 107.2, "formula": "Al27Be192Ga25Sb52", "electron_barrier_eV": 0.2, "hole_barrier_eV": 0.65, "interface_energy_J_per_m2": 1.68, "k_mesh": [4, 4, 1], "largest_force_eV_per_angstrom": 0.057, "relaxation_settled": true, "thickest_mixed_layer_angstrom": 0.0, "contact_atoms": 192, "contact_atoms_over_3.6_angstrom_from_the_semiconductors": 144, "structure_from_the_learned_potential": {"lattice_angstrom": [[8.716, 6.152, 0.0], [-8.716, 6.152, 0.0], [-5.523, 2.205, 42.511]], "species": ["Be", "Be", "Be", "Be", "Be", "Be", "Be", "Be", "Be", "Be", "Be", "Be", "Be", "Be", "Be", "Be", "Be", "Be", "Be", "Be", "Be", "Be", "Be", "Be", "Be", "Be", "Be", "Be", "Be", "Be", "Be", "Be", "Be", "Be", "Be", "Be", "Be", "Be", "Be", "Be", "Be", "Be", "Be", "Be", "Be", "Be", "Be", "Be", "Al", "Al", "Al", "Sb", "Al", "Sb", "Sb", "Sb", "Sb", "Sb", "Ga", "Ga", "Sb", "Sb", "Ga", "Ga", "Al", "Sb", "Sb", "Al", "Al", "Sb", "Sb", "Al", "Sb", "Sb", "Sb", "Sb", "Ga", "Ga", "Ga", "Ga", "Sb", "Al", "Sb", "Al", "Sb", "Al", "Sb", "Al", "Ga", "Sb", "Ga", "Sb", "Ga", "Sb", "Ga", "Sb", "Sb", "Al", "Sb", "Al", "Sb", "Al", "Sb", "Al", "Ga", "Sb", "Ga", "Sb", "Ga", "Sb", "Ga", "Sb", "Sb", "Al", "Sb", "Al", "Sb", "Al", "Sb", "Al", "Ga", "Sb", "Ga", "Sb", "Ga", "Sb", "Ga", "Sb", "Al", "Al", "Sb", "Sb", "Sb", "Sb", "Al", "Al", "Ga", "Ga", "Ga", "Ga", "Sb", "Sb", "Sb", "Sb", "Sb", "Sb", "Sb", "Ga", "Sb", "Al", "Al", "Al", "Be", "Be", "Be", "Be", "Be", "Be", "Be", "Be", "Be", "Be", "Be", "Be", "Be", "Be", "Be", "Be", "Be", "Be", "Be", "Be", "Be", "Be", "Be", "Be", "Be", "Be", "Be", "Be", "Be", "Be", "Be", "Be", "Be", "Be", "Be", "Be", "Be", "Be", "Be", "Be", "Be", "Be", "Be", "Be", "Be", "Be", "Be", "Be", "Be", "Be", "Be", "Be", "Be", "Be", "Be", "Be", "Be", "Be", "Be", "Be", "Be", "Be", "Be", "Be", "Be", "Be", "Be", "Be", "Be", "Be", "Be", "Be", "Be", "Be", "Be", "Be", "Be", "Be", "Be", "Be", "Be", "Be", "Be", "Be", "Be", "Be", "Be", "Be", "Be", "Be", "Be", "Be", "Be", "Be", "Be", "Be", "Be", "Be", "Be", "Be", "Be", "Be", "Be", "Be", "Be", "Be", "Be", "Be", "Be", "Be", "Be", "Be", "Be", "Be", "Be", "Be", "Be", "Be", "Be", "Be", "Be", "Be", "Be", "Be", "Be", "Be", "Be", "Be", "Be", "Be", "Be", "Be", "Be", "Be", "Be", "Be", "Be", "Be", "Be", "Be", "Be", "Be", "Be", "Be"], "cartesian_positions_angstrom": [[-1.421, 9.149, -18.235], [-5.791, 8.126, -18.221], [0.751, 1.462, -18.214], [-3.599, 8.632, -18.225], [2.957, 6.087, -18.218], [-1.392, 5.065, -18.2], [0.771, 5.572, -18.2], [7.29, 7.125, -18.188], [5.127, 6.608, -18.181], [-3.602, 4.559, -18.162], [0.764, 9.676, -18.166], [2.941, 10.198, -18.154], [2.319, 8.132, -17.936], [-2.042, 7.136, -17.907], [4.508, 4.557, -17.899], [-2.025, 3.014, -17.888], [0.152, 7.634, -17.892], [2.342, 4.052, -17.878], [0.152, 3.524, -17.875], [0.131, 11.747, -17.861], [4.497, 8.675, -17.854], [-4.23, 6.616, -17.84], [6.686, 5.084, -17.839], [-6.424, 6.114, -17.789], [1.607, 2.543, -16.576], [-2.768, 9.724, -16.573], [3.778, 3.072, -16.524], [-2.701, 5.695, -16.498], [3.78, 7.228, -16.503], [-0.579, 2.072, -16.486], [1.651, 6.712, -16.474], [-0.631, 10.253, -16.47], [-0.545, 6.202, -16.472], [5.97, 7.714, -16.446], [-4.914, 5.202, -16.386], [1.552, 10.801, -16.388], [-1.253, 8.237, -16.271], [0.934, 8.734, -16.233], [3.066, 9.255, -16.225], [1.028, 4.673, -16.206], [-3.377, 3.643, -16.189], [-1.193, 4.184, -16.192], [-3.398, 7.75, -16.186], [3.167, 5.212, -16.179], [5.322, 5.697, -16.166], [-5.588, 7.286, -16.153], [7.494, 6.229, -16.1], [-7.769, 6.736, -16.076], [2.352, 2.868, -14.348], [-2.146, 2.69, -14.342], [-1.994, 9.29, -14.262], [0.083, 11.17, -14.117], [1.945, 9.141, -14.106], [-4.455, 4.381, -14.066], [4.455, 4.616, -14.07], [0.034, 4.318, -13.982], [-2.122, 7.706, -12.086], [-6.438, 7.72, -12.006], [-4.299, 6.168, -11.996], [-0.038, 6.1, -11.952], [6.496, 7.701, -11.95], [2.11, 7.625, -11.95], [4.336, 6.179, -11.926], [0.03, 0.181, -11.827], [-2.167, 9.227, -9.855], [-4.351, 4.632, -9.811], [0.011, 10.776, -9.801], [2.213, 3.093, -9.808], [2.182, 9.24, -9.811], [4.377, 4.622, -9.782], [0.006, 4.593, -9.777], [-2.188, 3.105, -9.783], [-2.171, 7.704, -7.657], [-6.534, 7.697, -7.639], [2.187, 7.698, -7.636], [6.542, 7.692, -7.63], [-4.354, 6.169, -7.616], [0.005, 12.31, -7.612], [0.004, 6.164, -7.614], [4.366, 6.163, -7.606], [-4.358, 4.62, -5.448], [2.179, 9.228, -5.448], [0.0, 10.772, -5.448], [-2.179, 9.228, -5.448], [0.0, 4.62, -5.448], [-2.179, 3.076, -5.448], [4.358, 4.62, -5.448], [2.179, 3.076, -5.448], [-4.358, 6.152, -3.269], [2.179, 7.684, -3.269], [8.716, 6.152, -3.269], [-2.179, 7.684, -3.269], [0.0, 6.152, -3.269], [6.537, 7.684, -3.269], [4.358, 6.152, -3.269], [-6.537, 7.684, -3.269], [-4.358, 4.62, -1.09], [2.179, 9.228, -1.09], [0.0, 10.772, -1.09], [-2.179, 9.228, -1.09], [0.0, 4.62, -1.09], [-2.179, 3.076, -1.09], [4.358, 4.62, -1.09], [2.179, 3.076, -1.09], [-4.358, 6.152, 1.09], [2.179, 7.684, 1.09], [8.716, 6.152, 1.09], [-2.179, 7.684, 1.09], [0.0, 6.152, 1.09], [6.537, 7.684, 1.09], [4.358, 6.152, 1.09], [-6.537, 7.684, 1.09], [-4.358, 4.62, 3.269], [2.179, 9.228, 3.269], [0.0, 10.772, 3.269], [-2.179, 9.228, 3.269], [0.0, 4.62, 3.269], [-2.179, 3.076, 3.269], [4.358, 4.62, 3.269], [2.179, 3.076, 3.269], [-4.358, 6.152, 5.448], [2.179, 7.684, 5.448], [8.716, 6.152, 5.448], [-2.179, 7.684, 5.448], [0.0, 6.152, 5.448], [6.537, 7.684, 5.448], [4.358, 6.152, 5.448], [-6.537, 7.684, 5.448], [-2.193, 3.094, 7.598], [2.188, 3.097, 7.601], [-0.003, 4.597, 7.622], [-0.015, 10.754, 7.616], [4.374, 4.605, 7.62], [-4.378, 4.603, 7.627], [2.158, 9.217, 7.63], [-2.179, 9.193, 7.654], [4.351, 6.221, 9.729], [0.008, 0.051, 9.732], [-4.354, 6.186, 9.754], [-0.001, 6.136, 9.779], [-6.524, 7.687, 9.77], [-2.183, 1.55, 9.776], [2.153, 7.668, 9.826], [-2.16, 7.65, 9.87], [4.436, 4.576, 11.814], [-0.0, 10.762, 11.847], [-4.537, 4.625, 11.932], [-2.321, 2.955, 11.997], [-0.017, 4.498, 12.0], [2.293, 2.909, 12.029], [2.052, 9.007, 12.122], [-2.166, 9.032, 12.163], [-5.313, 6.083, 13.949], [-0.958, 7.197, 13.972], [-7.523, 5.534, 13.977], [-3.074, 6.638, 14.008], [-1.027, 2.982, 14.012], [5.567, 4.503, 14.025], [3.362, 4.015, 14.024], [1.181, 3.508, 14.043], [1.258, 7.617, 14.046], [3.376, 8.102, 14.058], [-0.992, 11.181, 14.056], [-3.178, 2.446, 14.088], [0.557, 5.62, 14.232], [-1.59, 5.146, 14.28], [4.908, 6.601, 14.273], [2.703, 2.003, 14.278], [0.567, 9.619, 14.297], [7.088, 7.126, 14.296], [0.539, 1.488, 14.308], [-3.79, 8.63, 14.315], [2.742, 6.112, 14.318], [2.764, 10.185, 14.326], [-3.756, 4.594, 14.337], [-1.662, 9.155, 14.437], [-4.51, 7.19, 15.671], [-6.7, 6.694, 15.664], [2.014, 4.647, 15.678], [6.366, 5.666, 15.679], [-2.328, 3.638, 15.698], [4.208, 9.258, 15.701], [8.557, 6.191, 15.703], [-0.162, 4.151, 15.708], [-0.146, 8.234, 15.726], [4.188, 5.169, 15.723], [2.032, 8.733, 15.768], [-2.345, 7.72, 15.786], [-0.766, 6.204, 16.0], [1.392, 10.802, 16.002], [-5.12, 5.175, 16.003], [3.569, 3.107, 16.011], [-0.774, 10.304, 16.032], [1.406, 2.597, 16.024], [1.4, 6.713, 16.037], [-0.787, 2.101, 16.033], [-2.95, 5.699, 16.04], [5.777, 7.734, 16.043], [-2.976, 9.779, 16.049], [3.583, 7.218, 16.045], [0.672, 9.368, 17.449], [7.207, 6.801, 17.44], [5.022, 6.289, 17.453], [2.852, 9.88, 17.441], [0.67, 1.16, 17.437], [-3.682, 4.242, 17.441], [-5.873, 7.818, 17.448], [-1.504, 4.758, 17.443], [-3.7, 8.334, 17.453], [0.665, 5.266, 17.459], [-1.516, 8.856, 17.467], [2.841, 5.776, 17.44], [0.052, 11.429, 17.733], [-2.121, 2.712, 17.743], [4.413, 8.355, 17.742], [-6.486, 5.789, 17.714], [0.052, 3.23, 17.731], [-4.307, 6.299, 17.728], [2.229, 3.731, 17.724], [-2.128, 6.823, 17.761], [4.402, 4.25, 17.733], [0.049, 7.325, 17.735], [6.583, 4.767, 17.739], [2.232, 7.842, 17.764], [1.492, 10.513, 19.162], [-0.686, 1.796, 19.17], [5.851, 7.434, 19.179], [-5.049, 4.87, 19.167], [1.49, 2.307, 19.173], [-2.871, 5.383, 19.167], [3.662, 2.819, 19.169], [-0.688, 5.899, 19.178], [-2.873, 9.488, 19.173], [1.488, 6.408, 19.176], [-0.691, 10.002, 19.173], [3.672, 6.924, 19.178], [-7.844, 6.42, 19.448], [-1.308, 3.855, 19.447], [-3.487, 3.342, 19.449], [-5.667, 6.929, 19.443], [0.871, 4.368, 19.448], [-3.491, 7.446, 19.457], [3.051, 4.88, 19.446], [-1.308, 7.962, 19.465], [5.23, 5.397, 19.455], [0.869, 8.47, 19.455], [7.411, 5.908, 19.448], [3.051, 8.984, 19.456], [-6.41, 5.505, 20.891], [0.129, 2.939, 20.89], [-2.049, 2.429, 20.902], [-4.234, 6.015, 20.892], [2.31, 3.455, 20.889], [-2.053, 6.528, 20.892], [4.487, 3.967, 20.884], [0.129, 7.046, 20.903], [-2.048, 10.637, 20.895], [2.309, 7.556, 20.9], [0.129, 11.148, 20.892], [4.489, 8.07, 20.906], [1.688, 1.414, 21.18], [-0.493, 5.0, 21.17], [-2.674, 4.489, 21.165], [-4.847, 8.078, 21.17], [1.693, 5.517, 21.172], [-2.667, 8.593, 21.178], [3.873, 6.029, 21.176], [-0.486, 9.108, 21.172], [6.054, 6.545, 21.184], [1.686, 9.615, 21.168], [-0.491, 0.902, 21.178], [-4.852, 3.975, 21.172], [-5.59, 6.647, 22.608], [0.948, 4.079, 22.578], [-1.235, 3.566, 22.601], [-3.408, 7.155, 22.604], [3.135, 4.598, 22.6], [-1.229, 7.674, 22.603], [5.312, 5.113, 22.598], [0.945, 8.19, 22.625], [7.488, 5.632, 22.629], [3.123, 8.695, 22.616], [-7.767, 6.133, 22.612], [-3.415, 3.06, 22.61], [2.514, 2.561, 22.898], [0.33, 6.145, 22.895], [-1.849, 5.632, 22.888], [-4.018, 9.224, 22.877], [2.519, 6.66, 22.901], [-1.837, 9.742, 22.902], [4.687, 7.177, 22.927], [0.336, 10.254, 22.878], [-1.856, 1.538, 22.918], [-6.211, 4.609, 22.89], [0.324, 2.046, 22.914], [-4.03, 5.12, 22.889]]}, "structure_relaxed_in_r2scan": {"lattice_angstrom": [[8.716, 6.152, 0.0], [-8.716, 6.152, 0.0], [-5.495, 2.212, 42.506]], "species": ["Be", "Be", "Be", "Be", "Be", "Be", "Be", "Be", "Be", "Be", "Be", "Be", "Be", "Be", "Be", "Be", "Be", "Be", "Be", "Be", "Be", "Be", "Be", "Be", "Be", "Be", "Be", "Be", "Be", "Be", "Be", "Be", "Be", "Be", "Be", "Be", "Be", "Be", "Be", "Be", "Be", "Be", "Be", "Be", "Be", "Be", "Be", "Be", "Al", "Al", "Al", "Sb", "Al", "Sb", "Sb", "Sb", "Sb", "Sb", "Ga", "Ga", "Sb", "Sb", "Ga", "Ga", "Al", "Sb", "Sb", "Al", "Al", "Sb", "Sb", "Al", "Sb", "Sb", "Sb", "Sb", "Ga", "Ga", "Ga", "Ga", "Sb", "Al", "Sb", "Al", "Sb", "Al", "Sb", "Al", "Ga", "Sb", "Ga", "Sb", "Ga", "Sb", "Ga", "Sb", "Sb", "Al", "Sb", "Al", "Sb", "Al", "Sb", "Al", "Ga", "Sb", "Ga", "Sb", "Ga", "Sb", "Ga", "Sb", "Sb", "Al", "Sb", "Al", "Sb", "Al", "Sb", "Al", "Ga", "Sb", "Ga", "Sb", "Ga", "Sb", "Ga", "Sb", "Al", "Al", "Sb", "Sb", "Sb", "Sb", "Al", "Al", "Ga", "Ga", "Ga", "Ga", "Sb", "Sb", "Sb", "Sb", "Sb", "Sb", "Sb", "Ga", "Sb", "Al", "Al", "Al", "Be", "Be", "Be", "Be", "Be", "Be", "Be", "Be", "Be", "Be", "Be", "Be", "Be", "Be", "Be", "Be", "Be", "Be", "Be", "Be", "Be", "Be", "Be", "Be", "Be", "Be", "Be", "Be", "Be", "Be", "Be", "Be", "Be", "Be", "Be", "Be", "Be", "Be", "Be", "Be", "Be", "Be", "Be", "Be", "Be", "Be", "Be", "Be", "Be", "Be", "Be", "Be", "Be", "Be", "Be", "Be", "Be", "Be", "Be", "Be", "Be", "Be", "Be", "Be", "Be", "Be", "Be", "Be", "Be", "Be", "Be", "Be", "Be", "Be", "Be", "Be", "Be", "Be", "Be", "Be", "Be", "Be", "Be", "Be", "Be", "Be", "Be", "Be", "Be", "Be", "Be", "Be", "Be", "Be", "Be", "Be", "Be", "Be", "Be", "Be", "Be", "Be", "Be", "Be", "Be", "Be", "Be", "Be", "Be", "Be", "Be", "Be", "Be", "Be", "Be", "Be", "Be", "Be", "Be", "Be", "Be", "Be", "Be", "Be", "Be", "Be", "Be", "Be", "Be", "Be", "Be", "Be", "Be", "Be", "Be", "Be", "Be", "Be", "Be", "Be", "Be", "Be", "Be", "Be"], "cartesian_positions_angstrom": [[-1.422, 9.126, -18.241], [-5.786, 8.11, -18.223], [0.746, 1.444, -18.224], [-3.598, 8.621, -18.229], [2.957, 6.065, -18.22], [-1.394, 5.053, -18.176], [0.771, 5.554, -18.179], [7.288, 7.103, -18.175], [5.116, 6.592, -18.185], [-3.605, 4.542, -18.157], [0.767, 9.656, -18.184], [2.944, 10.19, -18.165], [2.336, 8.116, -17.916], [-2.039, 7.122, -17.879], [4.513, 4.552, -17.885], [-2.024, 2.992, -17.904], [0.157, 7.608, -17.88], [2.351, 4.04, -17.886], [0.147, 3.514, -17.861], [0.149, 11.732, -17.84], [4.507, 8.661, -17.865], [-4.216, 6.6, -17.836], [6.689, 5.065, -17.838], [-6.42, 6.103, -17.785], [1.615, 2.531, -16.591], [-2.757, 9.719, -16.566], [3.776, 3.059, -16.544], [-2.701, 5.679, -16.471], [3.794, 7.207, -16.504], [-0.574, 2.053, -16.485], [1.689, 6.668, -16.452], [-0.615, 10.225, -16.49], [-0.517, 6.174, -16.399], [5.974, 7.712, -16.427], [-4.91, 5.204, -16.36], [1.558, 10.752, -16.432], [-1.254, 8.214, -16.256], [0.932, 8.701, -16.234], [3.085, 9.241, -16.221], [1.067, 4.629, -16.199], [-3.377, 3.637, -16.202], [-1.215, 4.15, -16.201], [-3.417, 7.743, -16.185], [3.177, 5.186, -16.175], [5.347, 5.69, -16.165], [-5.574, 7.286, -16.149], [7.501, 6.211, -16.087], [-7.76, 6.727, -16.113], [2.353, 2.958, -14.406], [-2.138, 2.69, -14.347], [-1.978, 9.244, -14.242], [0.004, 11.131, -14.028], [1.904, 9.235, -14.106], [-4.435, 4.334, -14.006], [4.504, 4.608, -14.04], [-0.016, 4.417, -13.982], [-2.158, 7.704, -12.05], [-6.477, 7.767, -12.046], [-4.344, 6.187, -12.009], [-0.054, 6.142, -11.924], [6.494, 7.738, -11.933], [2.097, 7.651, -11.985], [4.331, 6.217, -11.932], [0.007, 0.212, -11.796], [-2.179, 9.24, -9.846], [-4.378, 4.657, -9.812], [0.006, 10.789, -9.79], [2.214, 3.099, -9.824], [2.174, 9.232, -9.826], [4.37, 4.651, -9.784], [0.006, 4.604, -9.773], [-2.206, 3.133, -9.778], [-2.179, 7.697, -7.648], [-6.54, 7.698, -7.642], [2.183, 7.696, -7.633], [6.537, 7.692, -7.63], [-4.366, 6.168, -7.621], [0.001, 12.313, -7.614], [0.003, 6.166, -7.618], [4.362, 6.167, -7.608], [-4.358, 4.62, -5.448], [2.179, 9.228, -5.448], [0.0, 10.772, -5.448], [-2.179, 9.228, -5.448], [0.0, 4.62, -5.448], [-2.179, 3.076, -5.448], [4.358, 4.62, -5.448], [2.179, 3.076, -5.448], [-4.358, 6.152, -3.269], [2.179, 7.684, -3.269], [8.716, 6.152, -3.269], [-2.179, 7.684, -3.269], [0.0, 6.152, -3.269], [6.537, 7.684, -3.269], [4.358, 6.152, -3.269], [-6.537, 7.684, -3.269], [-4.358, 4.62, -1.09], [2.179, 9.228, -1.09], [0.0, 10.772, -1.09], [-2.179, 9.228, -1.09], [0.0, 4.62, -1.09], [-2.179, 3.076, -1.09], [4.358, 4.62, -1.09], [2.179, 3.076, -1.09], [-4.358, 6.152, 1.09], [2.179, 7.684, 1.09], [8.716, 6.152, 1.09], [-2.179, 7.684, 1.09], [0.0, 6.152, 1.09], [6.537, 7.684, 1.09], [4.358, 6.152, 1.09], [-6.537, 7.684, 1.09], [-4.358, 4.62, 3.269], [2.179, 9.228, 3.269], [0.0, 10.772, 3.269], [-2.179, 9.228, 3.269], [0.0, 4.62, 3.269], [-2.179, 3.076, 3.269], [4.358, 4.62, 3.269], [2.179, 3.076, 3.269], [-4.358, 6.152, 5.448], [2.179, 7.684, 5.448], [8.716, 6.152, 5.448], [-2.179, 7.684, 5.448], [0.0, 6.152, 5.448], [6.537, 7.684, 5.448], [4.358, 6.152, 5.448], [-6.537, 7.684, 5.448], [-2.183, 3.088, 7.615], [2.19, 3.108, 7.608], [-0.005, 4.613, 7.608], [-0.008, 10.771, 7.611], [4.381, 4.622, 7.612], [-4.36, 4.622, 7.628], [2.17, 9.233, 7.636], [-2.172, 9.201, 7.668], [4.346, 6.243, 9.712], [0.026, 0.093, 9.709], [-4.338, 6.2, 9.768], [-0.018, 6.139, 9.775], [-6.505, 7.702, 9.764], [-2.181, 1.554, 9.797], [2.143, 7.66, 9.796], [-2.155, 7.688, 9.892], [4.421, 4.588, 11.773], [0.096, 10.748, 11.783], [-4.517, 4.567, 11.903], [-2.262, 3.002, 12.0], [0.032, 4.491, 11.92], [2.288, 2.926, 12.016], [2.086, 8.962, 12.11], [-2.113, 9.189, 12.153], [-5.333, 6.07, 13.959], [-0.969, 7.175, 13.988], [-7.527, 5.543, 13.974], [-3.079, 6.617, 14.054], [-1.017, 2.984, 14.044], [5.548, 4.488, 14.026], [3.351, 4.013, 14.031], [1.174, 3.51, 14.052], [1.222, 7.614, 14.05], [3.368, 8.098, 14.061], [-1.03, 11.166, 14.018], [-3.206, 2.461, 14.072], [0.529, 5.61, 14.206], [-1.616, 5.147, 14.318], [4.887, 6.604, 14.255], [2.692, 1.983, 14.248], [0.539, 9.626, 14.31], [7.075, 7.129, 14.282], [0.526, 1.5, 14.296], [-3.819, 8.63, 14.324], [2.711, 6.112, 14.321], [2.748, 10.198, 14.343], [-3.772, 4.59, 14.357], [-1.697, 9.149, 14.431], [-4.521, 7.181, 15.676], [-6.722, 6.699, 15.682], [1.994, 4.649, 15.683], [6.346, 5.66, 15.669], [-2.335, 3.631, 15.701], [4.184, 9.258, 15.698], [8.532, 6.184, 15.676], [-0.179, 4.153, 15.704], [-0.16, 8.238, 15.74], [4.171, 5.166, 15.713], [2.005, 8.731, 15.75], [-2.369, 7.715, 15.78], [-0.782, 6.207, 16.013], [1.371, 10.8, 16.002], [-5.138, 5.178, 16.012], [3.551, 3.1, 16.028], [-0.791, 10.304, 16.042], [1.39, 2.601, 16.029], [1.39, 6.714, 16.039], [-0.799, 2.102, 16.044], [-2.963, 5.69, 16.063], [5.769, 7.734, 16.032], [-2.995, 9.78, 16.063], [3.565, 7.222, 16.048], [0.644, 9.37, 17.444], [7.189, 6.803, 17.438], [5.008, 6.29, 17.435], [2.834, 9.877, 17.429], [0.658, 1.161, 17.433], [-3.703, 4.233, 17.432], [-5.9, 7.819, 17.451], [-1.521, 4.753, 17.436], [-3.722, 8.336, 17.46], [0.647, 5.268, 17.451], [-1.533, 8.85, 17.456], [2.826, 5.772, 17.427], [0.05, 11.434, 17.727], [-2.132, 2.706, 17.74], [4.411, 8.358, 17.742], [-6.495, 5.788, 17.716], [0.048, 3.227, 17.736], [-4.315, 6.296, 17.721], [2.223, 3.732, 17.73], [-2.136, 6.828, 17.769], [4.396, 4.249, 17.734], [0.04, 7.33, 17.741], [6.58, 4.768, 17.731], [2.225, 7.844, 17.751], [1.485, 10.506, 19.158], [-0.696, 1.789, 19.17], [5.849, 7.431, 19.182], [-5.058, 4.864, 19.166], [1.478, 2.307, 19.19], [-2.883, 5.376, 19.167], [3.659, 2.815, 19.174], [-0.697, 5.894, 19.18], [-2.884, 9.484, 19.167], [1.481, 6.406, 19.168], [-0.692, 9.999, 19.17], [3.666, 6.923, 19.177], [-7.841, 6.415, 19.441], [-1.305, 3.853, 19.451], [-3.484, 3.335, 19.441], [-5.662, 6.929, 19.445], [0.87, 4.366, 19.444], [-3.487, 7.446, 19.459], [3.056, 4.879, 19.442], [-1.305, 7.96, 19.458], [5.235, 5.393, 19.452], [0.88, 8.472, 19.462], [7.414, 5.905, 19.444], [3.052, 8.98, 19.459], [-6.408, 5.499, 20.891], [0.134, 2.933, 20.891], [-2.046, 2.424, 20.911], [-4.231, 6.013, 20.896], [2.308, 3.448, 20.888], [-2.049, 6.524, 20.886], [4.49, 3.964, 20.89], [0.132, 7.039, 20.899], [-2.043, 10.627, 20.892], [2.321, 7.551, 20.907], [0.131, 11.14, 20.891], [4.493, 8.062, 20.906], [1.702, 1.412, 21.186], [-0.475, 4.996, 21.168], [-2.661, 4.486, 21.158], [-4.834, 8.074, 21.17], [1.709, 5.512, 21.177], [-2.651, 8.59, 21.182], [3.89, 6.026, 21.178], [-0.477, 9.102, 21.178], [6.068, 6.537, 21.176], [1.703, 9.607, 21.154], [-0.47, 0.897, 21.175], [-4.832, 3.972, 21.171], [-5.578, 6.64, 22.614], [0.96, 4.068, 22.59], [-1.221, 3.556, 22.593], [-3.4, 7.146, 22.599], [3.152, 4.588, 22.606], [-1.215, 7.669, 22.612], [5.327, 5.097, 22.597], [0.966, 8.181, 22.624], [7.502, 5.622, 22.63], [3.143, 8.685, 22.618], [-7.753, 6.125, 22.61], [-3.395, 3.056, 22.611], [2.549, 2.554, 22.912], [0.36, 6.14, 22.901], [-1.82, 5.626, 22.896], [-3.994, 9.219, 22.894], [2.546, 6.655, 22.912], [-1.807, 9.733, 22.894], [4.724, 7.171, 22.931], [0.364, 10.241, 22.88], [-1.82, 1.538, 22.93], [-6.189, 4.599, 22.894], [0.352, 2.042, 22.927], [-4.003, 5.111, 22.89]]}}, {"contact_face": "(10-10)", "contact_strains_percent": [-1.7, -3.4], "area_angstrom2": 107.2, "formula": "Al28Be196Ga24Sb52", "electron_barrier_eV": 0.43, "hole_barrier_eV": 0.42, "interface_energy_J_per_m2": 1.82, "k_mesh": [4, 2, 1], "largest_force_eV_per_angstrom": 0.04, "relaxation_settled": true, "thickest_mixed_layer_angstrom": 0.0, "contact_atoms": 196, "contact_atoms_over_3.6_angstrom_from_the_semiconductors": 144, "structure_from_the_learned_potential": {"lattice_angstrom": [[4.358, 6.152, 0.0], [-13.075, 6.152, 0.0], [-1.544, 1.319, 42.617]], "species": ["Be", "Be", "Be", "Be", "Be", "Be", "Be", "Be", "Be", "Be", "Be", "Be", "Be", "Be", "Be", "Be", "Be", "Be", "Be", "Be", "Be", "Be", "Be", "Be", "Be", "Be", "Be", "Be", "Be", "Be", "Be", "Be", "Be", "Be", "Be", "Be", "Be", "Be", "Be", "Be", "Be", "Be", "Be", "Be", "Be", "Be", "Be", "Be", "Be", "Be", "Be", "Be", "Be", "Be", "Be", "Be", "Al", "Al", "Sb", "Al", "Al", "Sb", "Sb", "Sb", "Sb", "Sb", "Sb", "Ga", "Sb", "Ga", "Ga", "Ga", "Sb", "Al", "Al", "Al", "Al", "Sb", "Sb", "Sb", "Sb", "Sb", "Ga", "Sb", "Sb", "Ga", "Ga", "Ga", "Sb", "Al", "Sb", "Al", "Sb", "Al", "Sb", "Al", "Ga", "Sb", "Ga", "Sb", "Ga", "Sb", "Ga", "Sb", "Sb", "Al", "Sb", "Al", "Sb", "Al", "Sb", "Al", "Ga", "Sb", "Ga", "Sb", "Ga", "Sb", "Ga", "Sb", "Sb", "Al", "Sb", "Al", "Sb", "Al", "Sb", "Al", "Ga", "Sb", "Ga", "Sb", "Ga", "Sb", "Ga", "Sb", "Sb", "Sb", "Sb", "Al", "Al", "Sb", "Al", "Al", "Ga", "Ga", "Ga", "Ga", "Sb", "Sb", "Sb", "Sb", "Sb", "Sb", "Sb", "Al", "Al", "Sb", "Al", "Al", "Be", "Be", "Be", "Be", "Be", "Be", "Be", "Be", "Be", "Be", "Be", "Be", "Be", "Be", "Be", "Be", "Be", "Be", "Be", "Be", "Be", "Be", "Be", "Be", "Be", "Be", "Be", "Be", "Be", "Be", "Be", "Be", "Be", "Be", "Be", "Be", "Be", "Be", "Be", "Be", "Be", "Be", "Be", "Be", "Be", "Be", "Be", "Be", "Be", "Be", "Be", "Be", "Be", "Be", "Be", "Be", "Be", "Be", "Be", "Be", "Be", "Be", "Be", "Be", "Be", "Be", "Be", "Be", "Be", "Be", "Be", "Be", "Be", "Be", "Be", "Be", "Be", "Be", "Be", "Be", "Be", "Be", "Be", "Be", "Be", "Be", "Be", "Be", "Be", "Be", "Be", "Be", "Be", "Be", "Be", "Be", "Be", "Be", "Be", "Be", "Be", "Be", "Be", "Be", "Be", "Be", "Be", "Be", "Be", "Be", "Be", "Be", "Be", "Be", "Be", "Be", "Be", "Be", "Be", "Be", "Be", "Be", "Be", "Be", "Be", "Be", "Be", "Be", "Be", "Be", "Be", "Be", "Be", "Be", "Be", "Be", "Be", "Be", "Be", "Be"], "cartesian_positions_angstrom": [[-4.704, 8.373, -18.826], [-8.756, 4.436, -18.817], [-5.335, 3.992, -18.802], [-8.434, 6.634, -18.806], [-1.593, 5.745, -18.785], [-8.122, 8.833, -18.806], [-5.028, 6.178, -18.794], [-1.901, 3.564, -18.773], [-7.812, 11.05, -18.79], [1.836, 5.322, -18.773], [-11.862, 7.073, -18.773], [1.538, 3.13, -18.766], [-2.208, 1.346, -18.748], [-1.292, 7.933, -18.75], [-6.573, 7.504, -18.179], [-6.254, 9.712, -18.172], [-2.859, 9.267, -18.155], [-3.771, 2.668, -18.11], [-9.99, 7.937, -18.119], [-3.154, 7.06, -18.107], [-0.332, 2.244, -18.086], [-10.301, 5.765, -18.102], [-6.894, 5.293, -18.101], [-9.669, 10.144, -18.079], [-3.474, 4.876, -18.075], [3.709, 6.201, -18.072], [-0.032, 4.431, -18.063], [0.266, 6.631, -18.041], [-4.552, 9.454, -16.914], [-5.508, 2.9, -16.878], [-8.272, 7.744, -16.874], [-1.755, 4.679, -16.836], [-8.589, 5.558, -16.836], [-4.874, 7.274, -16.842], [1.692, 4.218, -16.816], [-7.939, 9.941, -16.82], [-11.988, 5.996, -16.81], [-2.056, 2.457, -16.788], [-5.212, 5.102, -16.8], [1.99, 6.409, -16.78], [-1.461, 6.852, -16.726], [1.396, 2.013, -16.711], [-6.407, 8.584, -16.353], [-3.035, 8.192, -16.208], [-6.097, 10.776, -16.193], [-3.626, 3.759, -16.175], [-9.782, 9.062, -16.162], [-6.734, 6.463, -16.169], [3.567, 5.12, -16.149], [-0.496, 1.153, -16.11], [0.434, 7.769, -16.092], [-7.09, 4.189, -16.096], [0.12, 5.538, -16.084], [-0.197, 3.323, -16.086], [-3.347, 5.96, -16.072], [-10.1, 6.848, -16.032], [-5.691, 2.742, -14.546], [-2.106, 2.843, -14.382], [-8.799, 4.954, -14.35], [1.854, 2.692, -14.273], [-6.695, 9.33, -14.206], [-4.036, 4.768, -13.95], [-9.044, 10.504, -13.916], [-0.013, 4.542, -13.878], [-2.081, 7.838, -12.114], [-2.21, 1.505, -12.038], [-6.472, 7.778, -12.034], [-8.701, 6.302, -11.989], [-11.056, 7.52, -11.984], [4.193, 6.011, -11.857], [-4.253, 6.34, -11.853], [-0.038, 6.197, -11.801], [-8.688, 4.655, -9.867], [-6.483, 3.158, -9.872], [-2.187, 3.081, -9.863], [-10.952, 9.143, -9.829], [-6.512, 9.255, -9.81], [-4.31, 4.692, -9.771], [-0.006, 4.589, -9.72], [-8.769, 10.665, -9.711], [-2.162, 7.746, -7.677], [-2.191, 1.558, -7.657], [-8.708, 6.15, -7.638], [-6.526, 7.702, -7.638], [-10.914, 7.656, -7.625], [4.324, 6.146, -7.604], [-0.008, 6.179, -7.589], [-4.332, 6.199, -7.584], [-8.716, 4.62, -5.448], [-6.537, 9.228, -5.448], [-4.358, 4.62, -5.448], [-6.537, 3.076, -5.448], [-8.716, 10.772, -5.448], [2.179, 3.076, -5.448], [0.0, 4.62, -5.448], [-2.179, 3.076, -5.448], [-8.716, 6.152, -3.269], [-6.537, 7.684, -3.269], [-4.358, 6.152, -3.269], [-2.179, 7.684, -3.269], [4.358, 6.152, -3.269], [-10.896, 7.684, -3.269], [0.0, 6.152, -3.269], [-2.179, 1.532, -3.269], [-8.716, 4.62, -1.09], [-6.537, 9.228, -1.09], [-4.358, 4.62, -1.09], [-6.537, 3.076, -1.09], [-8.716, 10.772, -1.09], [2.179, 3.076, -1.09], [0.0, 4.62, -1.09], [-2.179, 3.076, -1.09], [-8.716, 6.152, 1.09], [-6.537, 7.684, 1.09], [-4.358, 6.152, 1.09], [-2.179, 7.684, 1.09], [4.358, 6.152, 1.09], [-10.896, 7.684, 1.09], [0.0, 6.152, 1.09], [-2.179, 1.532, 1.09], [-8.716, 4.62, 3.269], [-6.537, 9.228, 3.269], [-4.358, 4.62, 3.269], [-6.537, 3.076, 3.269], [-8.716, 10.772, 3.269], [2.179, 3.076, 3.269], [0.0, 4.62, 3.269], [-2.179, 3.076, 3.269], [-8.716, 6.152, 5.448], [-6.537, 7.684, 5.448], [-4.358, 6.152, 5.448], [-2.179, 7.684, 5.448], [4.358, 6.152, 5.448], [-10.896, 7.684, 5.448], [0.0, 6.152, 5.448], [-2.179, 1.532, 5.448], [-8.76, 10.663, 7.548], [-0.009, 4.559, 7.56], [-4.323, 4.632, 7.609], [-6.512, 9.238, 7.617], [-6.505, 3.1, 7.646], [-8.689, 4.635, 7.667], [-2.185, 3.038, 7.662], [-10.939, 9.138, 7.668], [-0.043, 6.184, 9.622], [-4.263, 6.298, 9.675], [4.198, 6.003, 9.696], [-8.694, 6.266, 9.803], [-11.043, 7.501, 9.815], [-6.473, 7.751, 9.836], [-2.214, 1.489, 9.861], [-2.101, 7.804, 9.915], [-0.018, 4.529, 11.7], [-9.024, 10.473, 11.746], [-4.1, 4.746, 11.795], [-6.679, 9.276, 12.031], [1.853, 2.68, 12.102], [-8.764, 4.899, 12.16], [-2.12, 2.846, 12.202], [-5.7, 2.665, 12.372], [-10.086, 6.849, 13.857], [-3.33, 5.964, 13.896], [-0.184, 3.324, 13.906], [0.135, 5.54, 13.903], [-7.063, 4.183, 13.919], [0.453, 7.768, 13.916], [-0.482, 1.154, 13.931], [3.581, 5.121, 13.968], [-6.712, 6.468, 13.983], [-9.767, 9.063, 13.977], [-6.077, 10.772, 14.002], [-3.605, 3.762, 14.006], [-3.026, 8.189, 14.038], [-6.383, 8.582, 14.186], [1.41, 2.014, 14.534], [-1.445, 6.857, 14.544], [2.005, 6.409, 14.602], [-5.191, 5.101, 14.624], [-2.042, 2.457, 14.61], [-11.971, 5.996, 14.626], [-7.921, 9.939, 14.637], [-8.568, 5.557, 14.646], [1.707, 4.219, 14.639], [-4.855, 7.272, 14.676], [-1.74, 4.684, 14.665], [-8.255, 7.742, 14.69], [-5.491, 2.9, 14.705], [-4.533, 9.454, 14.743], [0.28, 6.632, 15.866], [-0.017, 4.433, 15.887], [3.725, 6.203, 15.892], [-9.653, 10.146, 15.898], [-3.458, 4.879, 15.905], [-6.873, 5.295, 15.92], [-10.282, 5.766, 15.917], [-0.319, 2.247, 15.904], [-3.136, 7.061, 15.938], [-9.973, 7.94, 15.938], [-3.756, 2.671, 15.935], [-2.84, 9.268, 15.982], [-6.235, 9.715, 15.992], [-6.555, 7.503, 16.003], [-1.276, 7.935, 16.581], [-2.195, 1.347, 16.571], [-11.846, 7.074, 16.588], [1.55, 3.13, 16.588], [1.849, 5.321, 16.597], [-7.796, 11.05, 16.609], [-1.888, 3.563, 16.6], [-5.01, 6.178, 16.627], [-8.104, 8.832, 16.626], [-1.578, 5.743, 16.615], [-8.417, 6.633, 16.627], [-8.738, 4.436, 16.639], [-5.319, 3.991, 16.632], [-4.686, 8.374, 16.656], [-3.29, 5.97, 17.916], [-2.971, 8.162, 17.944], [-6.4, 8.604, 17.955], [-9.826, 9.057, 17.912], [-7.026, 4.214, 17.927], [-6.088, 10.81, 17.927], [3.563, 5.099, 17.902], [0.136, 5.537, 17.899], [-6.714, 6.409, 17.942], [-10.137, 6.855, 17.904], [-0.485, 1.139, 17.896], [0.448, 7.724, 17.898], [-0.173, 3.339, 17.884], [-3.601, 3.774, 17.907], [-1.421, 6.839, 18.584], [-5.465, 2.893, 18.59], [-4.53, 9.486, 18.605], [-7.957, 9.936, 18.584], [-5.158, 5.083, 18.597], [-8.58, 5.534, 18.594], [-12.005, 5.979, 18.583], [2.005, 6.411, 18.581], [-4.844, 7.281, 18.602], [-8.271, 7.735, 18.593], [1.381, 2.026, 18.558], [-2.042, 2.457, 18.564], [1.69, 4.222, 18.578], [-1.732, 4.65, 18.59], [-3.129, 7.065, 19.89], [-2.817, 9.265, 19.898], [-6.246, 9.71, 19.888], [-9.673, 10.152, 19.873], [-6.868, 5.308, 19.891], [-10.293, 5.756, 19.878], [3.715, 6.2, 19.872], [0.291, 6.632, 19.876], [-6.558, 7.507, 19.893], [-9.988, 7.953, 19.875], [-0.332, 2.243, 19.866], [-3.752, 2.676, 19.879], [-0.02, 4.438, 19.879], [-3.444, 4.87, 19.888], [-1.264, 7.945, 20.568], [-5.309, 3.989, 20.576], [-8.734, 4.434, 20.558], [-7.806, 11.034, 20.547], [-5.002, 6.187, 20.567], [-8.428, 6.631, 20.554], [-11.851, 7.077, 20.548], [-2.199, 1.36, 20.557], [-4.686, 8.385, 20.563], [-8.118, 8.831, 20.549], [1.531, 3.119, 20.553], [-1.887, 3.555, 20.572], [1.847, 5.317, 20.558], [-1.575, 5.749, 20.567], [-2.977, 8.157, 21.863], [-7.024, 4.212, 21.866], [-6.092, 10.806, 21.838], [3.56, 5.103, 21.848], [-6.718, 6.404, 21.854], [-10.141, 6.855, 21.841], [-0.487, 1.147, 21.842], [0.449, 7.729, 21.854], [-6.404, 8.602, 21.847], [-9.832, 9.055, 21.841], [-0.175, 3.344, 21.874], [-3.597, 3.775, 21.881], [0.135, 5.54, 21.859], [-3.289, 5.968, 21.861], [-5.467, 2.887, 22.547], [-5.159, 5.09, 22.54], [-8.587, 5.534, 22.517], [-12.007, 5.977, 22.508], [-4.85, 7.288, 22.534], [-8.275, 7.73, 22.499], [1.378, 2.022, 22.53], [-2.042, 2.454, 22.54], [-4.532, 9.48, 22.504], [-7.961, 9.925, 22.485], [1.689, 4.223, 22.521], [-1.73, 4.654, 22.556], [2.005, 6.417, 22.533], [-1.421, 6.853, 22.544]]}, "structure_relaxed_in_r2scan": {"lattice_angstrom": [[4.358, 6.152, 0.0], [-13.075, 6.152, 0.0], [-1.535, 1.318, 42.618]], "species": ["Be", "Be", "Be", "Be", "Be", "Be", "Be", "Be", "Be", "Be", "Be", "Be", "Be", "Be", "Be", "Be", "Be", "Be", "Be", "Be", "Be", "Be", "Be", "Be", "Be", "Be", "Be", "Be", "Be", "Be", "Be", "Be", "Be", "Be", "Be", "Be", "Be", "Be", "Be", "Be", "Be", "Be", "Be", "Be", "Be", "Be", "Be", "Be", "Be", "Be", "Be", "Be", "Be", "Be", "Be", "Be", "Al", "Al", "Sb", "Al", "Al", "Sb", "Sb", "Sb", "Sb", "Sb", "Sb", "Ga", "Sb", "Ga", "Ga", "Ga", "Sb", "Al", "Al", "Al", "Al", "Sb", "Sb", "Sb", "Sb", "Sb", "Ga", "Sb", "Sb", "Ga", "Ga", "Ga", "Sb", "Al", "Sb", "Al", "Sb", "Al", "Sb", "Al", "Ga", "Sb", "Ga", "Sb", "Ga", "Sb", "Ga", "Sb", "Sb", "Al", "Sb", "Al", "Sb", "Al", "Sb", "Al", "Ga", "Sb", "Ga", "Sb", "Ga", "Sb", "Ga", "Sb", "Sb", "Al", "Sb", "Al", "Sb", "Al", "Sb", "Al", "Ga", "Sb", "Ga", "Sb", "Ga", "Sb", "Ga", "Sb", "Sb", "Sb", "Sb", "Al", "Al", "Sb", "Al", "Al", "Ga", "Ga", "Ga", "Ga", "Sb", "Sb", "Sb", "Sb", "Sb", "Sb", "Sb", "Al", "Al", "Sb", "Al", "Al", "Be", "Be", "Be", "Be", "Be", "Be", "Be", "Be", "Be", "Be", "Be", "Be", "Be", "Be", "Be", "Be", "Be", "Be", "Be", "Be", "Be", "Be", "Be", "Be", "Be", "Be", "Be", "Be", "Be", "Be", "Be", "Be", "Be", "Be", "Be", "Be", "Be", "Be", "Be", "Be", "Be", "Be", "Be", "Be", "Be", "Be", "Be", "Be", "Be", "Be", "Be", "Be", "Be", "Be", "Be", "Be", "Be", "Be", "Be", "Be", "Be", "Be", "Be", "Be", "Be", "Be", "Be", "Be", "Be", "Be", "Be", "Be", "Be", "Be", "Be", "Be", "Be", "Be", "Be", "Be", "Be", "Be", "Be", "Be", "Be", "Be", "Be", "Be", "Be", "Be", "Be", "Be", "Be", "Be", "Be", "Be", "Be", "Be", "Be", "Be", "Be", "Be", "Be", "Be", "Be", "Be", "Be", "Be", "Be", "Be", "Be", "Be", "Be", "Be", "Be", "Be", "Be", "Be", "Be", "Be", "Be", "Be", "Be", "Be", "Be", "Be", "Be", "Be", "Be", "Be", "Be", "Be", "Be", "Be", "Be", "Be", "Be", "Be", "Be", "Be"], "cartesian_positions_angstrom": [[-4.714, 8.377, -18.821], [-8.773, 4.43, -18.841], [-5.34, 3.997, -18.795], [-8.445, 6.645, -18.814], [-1.601, 5.748, -18.778], [-8.133, 8.832, -18.804], [-5.039, 6.184, -18.786], [-1.908, 3.577, -18.777], [-7.818, 11.045, -18.8], [1.826, 5.319, -18.773], [-11.87, 7.072, -18.77], [1.529, 3.14, -18.761], [-2.215, 1.34, -18.746], [-1.305, 7.935, -18.731], [-6.58, 7.518, -18.17], [-6.262, 9.707, -18.188], [-2.875, 9.269, -18.168], [-3.771, 2.662, -18.138], [-9.999, 7.942, -18.133], [-3.166, 7.069, -18.1], [-0.339, 2.252, -18.089], [-10.309, 5.763, -18.121], [-6.909, 5.294, -18.106], [-9.678, 10.152, -18.115], [-3.487, 4.89, -18.085], [3.704, 6.188, -18.08], [-0.039, 4.445, -18.074], [0.263, 6.63, -18.047], [-4.561, 9.469, -16.95], [-5.514, 2.912, -16.892], [-8.288, 7.741, -16.898], [-1.767, 4.676, -16.854], [-8.606, 5.545, -16.848], [-4.882, 7.273, -16.827], [1.691, 4.227, -16.826], [-7.953, 9.948, -16.855], [-11.988, 5.995, -16.83], [-2.068, 2.461, -16.794], [-5.224, 5.099, -16.775], [1.988, 6.403, -16.78], [-1.473, 6.851, -16.71], [1.396, 2.022, -16.686], [-6.411, 8.592, -16.342], [-3.054, 8.202, -16.201], [-6.114, 10.774, -16.201], [-3.642, 3.753, -16.199], [-9.774, 9.07, -16.192], [-6.763, 6.462, -16.183], [3.564, 5.118, -16.158], [-0.496, 1.144, -16.137], [0.425, 7.774, -16.128], [-7.098, 4.189, -16.097], [0.106, 5.551, -16.065], [-0.215, 3.332, -16.09], [-3.346, 5.953, -16.063], [-10.106, 6.842, -16.06], [-5.68, 2.803, -14.592], [-2.098, 2.844, -14.413], [-8.793, 4.932, -14.331], [1.877, 2.692, -14.304], [-6.634, 9.246, -14.19], [-3.967, 4.761, -13.897], [-9.002, 10.485, -13.923], [0.014, 4.52, -13.844], [-2.058, 7.865, -12.139], [-2.192, 1.504, -12.063], [-6.473, 7.769, -11.981], [-8.699, 6.29, -11.982], [-11.051, 7.516, -12.0], [4.197, 5.998, -11.852], [-4.228, 6.374, -11.827], [-0.03, 6.222, -11.778], [-8.686, 4.658, -9.854], [-6.473, 3.162, -9.877], [-2.184, 3.072, -9.87], [-10.957, 9.132, -9.839], [-6.51, 9.257, -9.782], [-4.295, 4.701, -9.771], [-0.005, 4.595, -9.722], [-8.772, 10.664, -9.705], [-2.159, 7.739, -7.675], [-2.186, 1.546, -7.654], [-8.706, 6.149, -7.638], [-6.52, 7.69, -7.622], [-10.915, 7.647, -7.623], [4.327, 6.136, -7.608], [-0.007, 6.173, -7.593], [-4.326, 6.189, -7.587], [-8.716, 4.62, -5.448], [-6.537, 9.228, -5.448], [-4.358, 4.62, -5.448], [-6.537, 3.076, -5.448], [-8.716, 10.772, -5.448], [2.179, 3.076, -5.448], [0.0, 4.62, -5.448], [-2.179, 3.076, -5.448], [-8.716, 6.152, -3.269], [-6.537, 7.684, -3.269], [-4.358, 6.152, -3.269], [-2.179, 7.684, -3.269], [4.358, 6.152, -3.269], [-10.896, 7.684, -3.269], [0.0, 6.152, -3.269], [-2.179, 1.532, -3.269], [-8.716, 4.62, -1.09], [-6.537, 9.228, -1.09], [-4.358, 4.62, -1.09], [-6.537, 3.076, -1.09], [-8.716, 10.772, -1.09], [2.179, 3.076, -1.09], [0.0, 4.62, -1.09], [-2.179, 3.076, -1.09], [-8.716, 6.152, 1.09], [-6.537, 7.684, 1.09], [-4.358, 6.152, 1.09], [-2.179, 7.684, 1.09], [4.358, 6.152, 1.09], [-10.896, 7.684, 1.09], [0.0, 6.152, 1.09], [-2.179, 1.532, 1.09], [-8.716, 4.62, 3.269], [-6.537, 9.228, 3.269], [-4.358, 4.62, 3.269], [-6.537, 3.076, 3.269], [-8.716, 10.772, 3.269], [2.179, 3.076, 3.269], [0.0, 4.62, 3.269], [-2.179, 3.076, 3.269], [-8.716, 6.152, 5.448], [-6.537, 7.684, 5.448], [-4.358, 6.152, 5.448], [-2.179, 7.684, 5.448], [4.358, 6.152, 5.448], [-10.896, 7.684, 5.448], [0.0, 6.152, 5.448], [-2.179, 1.532, 5.448], [-8.759, 10.667, 7.534], [-0.008, 4.575, 7.562], [-4.305, 4.656, 7.606], [-6.508, 9.248, 7.605], [-6.485, 3.112, 7.656], [-8.68, 4.642, 7.657], [-2.182, 3.041, 7.676], [-10.944, 9.14, 7.678], [-0.038, 6.214, 9.606], [-4.231, 6.346, 9.648], [4.208, 5.989, 9.682], [-8.693, 6.263, 9.791], [-11.037, 7.501, 9.822], [-6.47, 7.748, 9.797], [-2.189, 1.483, 9.878], [-2.07, 7.852, 9.948], [0.024, 4.504, 11.663], [-8.987, 10.466, 11.744], [-3.948, 4.736, 11.713], [-6.625, 9.221, 12.012], [1.892, 2.684, 12.12], [-8.778, 4.926, 12.162], [-2.093, 2.823, 12.23], [-5.667, 2.778, 12.412], [-10.086, 6.836, 13.875], [-3.327, 5.951, 13.877], [-0.203, 3.329, 13.907], [0.128, 5.546, 13.881], [-7.076, 4.188, 13.924], [0.444, 7.771, 13.947], [-0.479, 1.139, 13.955], [3.579, 5.112, 13.973], [-6.739, 6.459, 14.001], [-9.756, 9.064, 14.012], [-6.096, 10.771, 14.021], [-3.624, 3.751, 14.025], [-3.034, 8.194, 14.02], [-6.39, 8.583, 14.166], [1.414, 2.015, 14.501], [-1.453, 6.847, 14.523], [2.006, 6.397, 14.604], [-5.203, 5.099, 14.6], [-2.054, 2.456, 14.615], [-11.966, 5.99, 14.65], [-7.934, 9.943, 14.67], [-8.585, 5.544, 14.676], [1.706, 4.222, 14.643], [-4.861, 7.268, 14.648], [-1.752, 4.676, 14.677], [-8.267, 7.737, 14.714], [-5.493, 2.905, 14.715], [-4.541, 9.461, 14.773], [0.28, 6.631, 15.868], [-0.021, 4.444, 15.896], [3.722, 6.183, 15.897], [-9.659, 10.15, 15.932], [-3.469, 4.889, 15.909], [-6.887, 5.293, 15.932], [-10.286, 5.76, 15.948], [-0.322, 2.253, 15.899], [-3.146, 7.068, 15.924], [-9.98, 7.936, 15.949], [-3.752, 2.662, 15.959], [-2.852, 9.268, 15.987], [-6.239, 9.706, 16.004], [-6.557, 7.513, 15.993], [-1.284, 7.935, 16.555], [-2.198, 1.336, 16.567], [-11.853, 7.067, 16.586], [1.548, 3.134, 16.575], [1.844, 5.318, 16.589], [-7.798, 11.045, 16.61], [-1.891, 3.572, 16.597], [-5.016, 6.18, 16.618], [-8.111, 8.832, 16.624], [-1.582, 5.746, 16.606], [-8.424, 6.64, 16.64], [-8.749, 4.426, 16.657], [-5.317, 3.99, 16.618], [-4.69, 8.377, 16.649], [-3.296, 5.976, 17.915], [-2.977, 8.164, 17.943], [-6.404, 8.602, 17.952], [-9.831, 9.052, 17.926], [-7.03, 4.216, 17.936], [-6.094, 10.805, 17.948], [3.56, 5.099, 17.909], [0.133, 5.535, 17.902], [-6.718, 6.414, 17.951], [-10.142, 6.854, 17.921], [-0.491, 1.143, 17.906], [0.445, 7.731, 17.897], [-0.174, 3.338, 17.891], [-3.604, 3.78, 17.923], [-1.424, 6.842, 18.572], [-5.469, 2.895, 18.586], [-4.534, 9.486, 18.616], [-7.962, 9.931, 18.59], [-5.16, 5.092, 18.586], [-8.582, 5.539, 18.583], [-12.007, 5.982, 18.574], [2.004, 6.416, 18.571], [-4.849, 7.281, 18.59], [-8.28, 7.73, 18.589], [1.373, 2.022, 18.544], [-2.042, 2.462, 18.55], [1.684, 4.218, 18.576], [-1.735, 4.653, 18.576], [-3.13, 7.075, 19.89], [-2.818, 9.26, 19.901], [-6.251, 9.707, 19.898], [-9.678, 10.151, 19.877], [-6.87, 5.308, 19.895], [-10.299, 5.751, 19.887], [3.711, 6.193, 19.88], [0.289, 6.635, 19.881], [-6.561, 7.514, 19.892], [-9.995, 7.956, 19.876], [-0.332, 2.242, 19.86], [-3.753, 2.672, 19.876], [-0.022, 4.444, 19.879], [-3.448, 4.875, 19.892], [-1.265, 7.95, 20.569], [-5.311, 3.986, 20.573], [-8.738, 4.427, 20.547], [-7.81, 11.026, 20.533], [-5.006, 6.192, 20.569], [-8.43, 6.632, 20.556], [-11.854, 7.074, 20.544], [-2.198, 1.361, 20.545], [-4.688, 8.394, 20.565], [-8.12, 8.838, 20.548], [1.525, 3.124, 20.548], [-1.887, 3.555, 20.564], [1.844, 5.316, 20.544], [-1.574, 5.757, 20.56], [-2.976, 8.162, 21.874], [-7.023, 4.215, 21.876], [-6.095, 10.809, 21.835], [3.559, 5.102, 21.842], [-6.72, 6.408, 21.869], [-10.145, 6.857, 21.854], [-0.487, 1.15, 21.849], [0.45, 7.736, 21.856], [-6.407, 8.6, 21.853], [-9.839, 9.049, 21.839], [-0.18, 3.341, 21.884], [-3.596, 3.779, 21.894], [0.132, 5.538, 21.854], [-3.29, 5.971, 21.867], [-5.466, 2.892, 22.549], [-5.159, 5.098, 22.523], [-8.589, 5.538, 22.504], [-12.012, 5.975, 22.484], [-4.854, 7.292, 22.532], [-8.278, 7.732, 22.49], [1.378, 2.02, 22.518], [-2.042, 2.461, 22.53], [-4.536, 9.481, 22.502], [-7.964, 9.922, 22.49], [1.69, 4.22, 22.51], [-1.725, 4.658, 22.539], [2.005, 6.42, 22.516], [-1.42, 6.851, 22.537]]}}], "notes_on_the_results": {"notes": ["at electron barriers under 0.15 eV the Fermi level is inside r²SCAN's own conduction band, whose electrons may hold the barrier up"]}, "run_times": ["structure search with the learned potential PET-MAD, 6 runs (214 to 320 atoms): 1,551 to 2,394 s each on 16 vCPUs (AMD EPYC).", "r²SCAN relaxation in our DFT code, 3 runs (214 to 300 atoms): 157 to 468 s each on 16 vCPUs (AMD EPYC, Intel Xeon).", "r²SCAN single point in our DFT code (214 atoms): 1,192 s on 16 vCPUs (AMD EPYC).", "r²SCAN relaxation in our DFT code (320 atoms): 288 s on 60 vCPUs (Intel Xeon).", "r²SCAN single point in our DFT code, 3 runs (296 to 320 atoms): 253 to 289 s each on 60 vCPUs (Intel Xeon)."]}